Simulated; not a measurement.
{"material": "Tc in Ti at 850 K", "family": "solutes at the grain boundaries of liners, plugs and other chip metals", "design": {"metal": "Ti", "solute": "Tc", "kelvin": 850}, "subject": "A solute's segregation to high-angle grain boundaries of a metal", "method": "The DFT code: r²SCAN with PAW at 420 eV and Gaussian smearing of 0.2 eV, extrapolated to none, with spin where the host is Co, and a starting spin on solutes that may keep one. One solute lies in a crystal of 96 to 128 atoms, or at one of three high-angle boundaries in a periodic bicrystal of 80 to 112. The learned potential PET-OMat (or PET-MAD, for Ti, and for O and F in Co, Mo and W) picks up to four sites at each, and DFT relaxes them. The boundaries' widths, the harmonic vibrations and the thermal expansion come from such a potential. White and Coghlan's isotherm combines the sites. Each energy is corrected, from DFT's stress, for the strain that the cell would release if the grain could swell or the boundary widen. The boundary's stiffness is the potential's.", "check_against_measurements": {"summary": "No usable free energy of one solute was found measured in any of these metals, so the checks are on others. On fourteen pairs in Cu, Ni, Al, Pt and Nb, the change between two solutes was 0.28 eV off, against 0.46 for predicting no change, and on ten in Fe it was 0.55 against 0.35, mostly since P and S were 1.1 and 0.7 eV too strong, with nearly every large change in the right direction. The measured values were about 0.6 of ours, so the error grows with the strength. Four pairs in hcp metals were checked, which is too few for a verdict. Ca and Y in Mg (−0.37 and −0.25 eV) were near the −0.32 and −0.27 that we derived from single boundaries' profiles (Mouhib 2024, whose own value from the peak is about −0.16, and Robson 2016). Co and Cr in Zr were too strong by 1.2 and 0.5 eV, against tracer diffusion's −0.07 and 0 (Corvalán Moya 2007), and the cause is unchecked. In an as-grown Ru film, which needn't be at equilibrium, one impurity that segregates in our calculation wasn't enriched at the boundaries (Wang and co-workers). Nothing checks the deepest site or the added volume, and the clean boundaries' energies, which the reports print, failed a check against hot metals, by threefold in W and Mo.", "properties": {"free energy of segregation to the boundaries": {"bar": "unchecked", "least_change_taken_as_resolved": "0.7 eV"}}, "failed": {"a clean boundary's energy": "an error in a change of 0.60 in the logarithm, against a bar of 0.30 and 0.50 for predicting no change"}}, "limits": "Three ordered boundaries stand for a polycrystal's. The sites fill independently, so solutes neither attract nor repel one another, beyond their own images 5 to 10 Å away. Whether the solute would dissolve or precipitate isn't tested. A site is set aside if the boundary rebuilds around it and stays so without the solute. In the small cell one grain can slide about 1 Å towards a solute. Such sites are kept, and their number is rough. A solute with no preference comes out near −0.05 eV, since the sites that are counted can make several monolayers. The boundaries in Ti, hcp Co and Au include twins or other boundaries of low energy, since some that are more general rebuild in the potential. r²SCAN in the DFT code gives hcp Co a fault of −75 mJ/m², against a measured 27 (Korner 1983), and magnetises Pd, which is held nonmagnetic here. The causes are unchecked. A solute with spin starts from one state in each cell, and no lower one is sought. In test cells of non-magnetic metals, of which only Cu's had a grain boundary, other starts lowered none by more than 0.13 eV, except Co in Au (0.7 eV). At the twist boundaries of Ti and hcp Co, the k-mesh lacks some of the cell's symmetry along its long axis, which the DFT code may warn of. The effect wasn't measured.", "values": [{"property": "volume that one dissolved atom adds", "value": -4.184, "unit": "Å³"}, {"property": "free energy of segregation to the boundaries", "value": -0.861, "unit": "eV"}, {"property": "segregation energy at the deepest site that was calculated", "value": -0.871, "unit": "eV"}], "free_energy_of_segregation_eV_by_kelvin": {"400": -0.845, "500": -0.848, "600": -0.85, "700": -0.853, "800": -0.858, "900": -0.865}, "report": "Ti is hcp here, with a = 2.935 Å, c = 4.637 Å and a bulk modulus of 118 GPa.\nIn the grain, Tc (in place of one Ti, 12 neighbours at 2.59–3.18 Å and the next at 3.65) changes the volume by -4.18 Å³, or -24% of one Ti atom's. The learned potential PET-MAD relaxed that cell, and r²SCAN relaxed it further.\nThe energy to move one Tc from the grain to each site, without vibrations, so that a negative one attracts it. The learned potential PET-MAD picked and first relaxed these sites, and r²SCAN in the DFT code relaxed them further wherever its forces asked for that. A site's number names a place in that clean boundary, and is the same for every solute in this metal. Its count can take in other sites that are nearly alike.\n  Σ13(31-40) tilt, clean 0.84 J/m² at 0 K:\n    -0.87 eV, counted as 2.0 sites/nm² (in place of one Ti, 0.3 Å from site 1, 6 neighbours at 2.31–2.83 Å and the next at 3.08)\n    -0.83 eV, counted as 2.0 sites/nm² (in place of one Ti, 0.4 Å from site 4, 6 neighbours at 2.31–2.92 Å and the next at 3.12)\n    -0.74 eV, counted as 2.0 sites/nm² (in place of one Ti, 0.3 Å from site 8, 11 neighbours at 2.26–3.22 Å and the next at 3.51)\n    -0.36 eV, counted as 2.0 sites/nm² (interstitial, 8 neighbours at 2.42–2.84 Å and the next at 3.19)\n  (10-11) twin, clean 0.12 J/m² at 0 K:\n    -0.85 eV, counted as 6.4 sites/nm² (in place of one Ti, 0.6 Å from site 2, with like sites only 2.94 Å apart, 8 neighbours at 2.58–2.70 Å and the next at 3.30)\n    -0.44 eV, counted as 6.4 sites/nm² (in place of one Ti, 0.4 Å from site 5, with like sites only 2.82 Å apart, 8 neighbours at 2.56–2.87 Å and the next at 3.14)\n    -0.29 eV, counted as 6.4 sites/nm² (in place of one Ti, 0.4 Å from site 1, with like sites only 2.94 Å apart, 8 neighbours at 2.59–2.82 Å and the next at 3.20)\n  Σ7(0001) twist, clean 0.39 J/m² at 0 K:\n    -0.38 eV, counted as 11.5 sites/nm² (in place of one Ti, 0.2 Å from site 2, with like sites only 2.93 Å apart, 12 neighbours at 2.53–3.31 Å and the next at 3.72)\n    -0.32 eV, counted as 11.5 sites/nm² (in place of one Ti, 0.4 Å from site 3, with like sites only 2.95 Å apart, 11 neighbours at 2.52–3.17 Å and the next at 3.42)\n    -0.14 eV, counted as 11.5 sites/nm² (in place of one Ti, 0.5 Å from site 4, with like sites only 3.00 Å apart, 6 neighbours at 2.56–2.69 Å and the next at 2.99)\nTo the three boundaries together, at 850 K and a quarter of a monolayer, the free energy of segregation is -0.86 eV. It would be -0.65 without the vibrations and thermal expansion, which are the learned potential's, on the structures that it relaxed.\nThe isotherm gives every solute a lone atom's energy, even on neighbouring sites. If only every second one could fill where like sites are marked as close, and no site but those listed, the free energy would be -0.73 eV.", "cells": [{"cell": "clean grain", "k_mesh": [5, 5, 4], "energy_eV": -240419.26746947475, "stress_GPa": [[-0.0823, -0.0, 0.0], [-0.0, -0.0823, 0.0], [0.0, 0.0, -0.0944]], "total_site_moment_bohr_magnetons": 0.0, "start_made_by": "the ideal lattice", "start_angstrom": {"symbols": ["Ti", "Ti", "Ti", "Ti", "Ti", "Ti", "Ti", "Ti", "Ti", "Ti", "Ti", "Ti", "Ti", "Ti", "Ti", "Ti", "Ti", "Ti", "Ti", "Ti", "Ti", "Ti", "Ti", "Ti", "Ti", "Ti", "Ti", "Ti", "Ti", "Ti", "Ti", "Ti", "Ti", "Ti", "Ti", "Ti", "Ti", "Ti", "Ti", "Ti", "Ti", "Ti", "Ti", "Ti", "Ti", "Ti", "Ti", "Ti", "Ti", "Ti", "Ti", "Ti", "Ti", "Ti", "Ti", "Ti", "Ti", "Ti", "Ti", "Ti", "Ti", "Ti", "Ti", "Ti", "Ti", "Ti", "Ti", "Ti", "Ti", "Ti", "Ti", "Ti", "Ti", "Ti", "Ti", "Ti", "Ti", "Ti", "Ti", "Ti", "Ti", "Ti", "Ti", "Ti", "Ti", "Ti", "Ti", "Ti", "Ti", "Ti", "Ti", "Ti", "Ti", "Ti", "Ti", "Ti"], "cell": [[11.7404, 0.0, 0.0], [-5.8702, 10.167485, 0.0], [0.0, 0.0, 13.9107]], "positions": [[0.0, 0.0, 0.0], [0.0, 1.694581, 2.31845], [0.0, 0.0, 4.6369], [0.0, 1.694581, 6.95535], [0.0, 0.0, 9.2738], [0.0, 1.694581, 11.59225], [-1.46755, 2.541871, 0.0], [-1.46755, 4.236452, 2.31845], [-1.46755, 2.541871, 4.6369], [-1.46755, 4.236452, 6.95535], [-1.46755, 2.541871, 9.2738], [-1.46755, 4.236452, 11.59225], [-2.9351, 5.083742, 0.0], [-2.9351, 6.778323, 2.31845], [-2.9351, 5.083742, 4.6369], [-2.9351, 6.778323, 6.95535], [-2.9351, 5.083742, 9.2738], [-2.9351, 6.778323, 11.59225], [-4.40265, 7.625613, 0.0], [-4.40265, 9.320194, 2.31845], [-4.40265, 7.625613, 4.6369], [-4.40265, 9.320194, 6.95535], [-4.40265, 7.625613, 9.2738], [-4.40265, 9.320194, 11.59225], [2.9351, 0.0, 0.0], [2.9351, 1.694581, 2.31845], [2.9351, 0.0, 4.6369], [2.9351, 1.694581, 6.95535], [2.9351, 0.0, 9.2738], [2.9351, 1.694581, 11.59225], [1.46755, 2.541871, 0.0], [1.46755, 4.236452, 2.31845], [1.46755, 2.541871, 4.6369], [1.46755, 4.236452, 6.95535], [1.46755, 2.541871, 9.2738], [1.46755, 4.236452, 11.59225], [0.0, 5.083742, 0.0], [0.0, 6.778323, 2.31845], [0.0, 5.083742, 4.6369], [0.0, 6.778323, 6.95535], [0.0, 5.083742, 9.2738], [0.0, 6.778323, 11.59225], [-1.46755, 7.625613, 0.0], [-1.46755, 9.320194, 2.31845], [-1.46755, 7.625613, 4.6369], [-1.46755, 9.320194, 6.95535], [-1.46755, 7.625613, 9.2738], [-1.46755, 9.320194, 11.59225], [5.8702, 0.0, 0.0], [5.8702, 1.694581, 2.31845], [5.8702, 0.0, 4.6369], [5.8702, 1.694581, 6.95535], [5.8702, 0.0, 9.2738], [5.8702, 1.694581, 11.59225], [4.40265, 2.541871, 0.0], [4.40265, 4.236452, 2.31845], [4.40265, 2.541871, 4.6369], [4.40265, 4.236452, 6.95535], [4.40265, 2.541871, 9.2738], [4.40265, 4.236452, 11.59225], [2.9351, 5.083742, 0.0], [2.9351, 6.778323, 2.31845], [2.9351, 5.083742, 4.6369], [2.9351, 6.778323, 6.95535], [2.9351, 5.083742, 9.2738], [2.9351, 6.778323, 11.59225], [1.46755, 7.625613, 0.0], [1.46755, 9.320194, 2.31845], [1.46755, 7.625613, 4.6369], [1.46755, 9.320194, 6.95535], [1.46755, 7.625613, 9.2738], [1.46755, 9.320194, 11.59225], [8.8053, 0.0, 0.0], [8.8053, 1.694581, 2.31845], [8.8053, 0.0, 4.6369], [8.8053, 1.694581, 6.95535], [8.8053, 0.0, 9.2738], [8.8053, 1.694581, 11.59225], [7.33775, 2.541871, 0.0], [7.33775, 4.236452, 2.31845], [7.33775, 2.541871, 4.6369], [7.33775, 4.236452, 6.95535], [7.33775, 2.541871, 9.2738], [7.33775, 4.236452, 11.59225], [5.8702, 5.083742, 0.0], [5.8702, 6.778323, 2.31845], [5.8702, 5.083742, 4.6369], [5.8702, 6.778323, 6.95535], [5.8702, 5.083742, 9.2738], [5.8702, 6.778323, 11.59225], [4.40265, 7.625613, 0.0], [4.40265, 9.320194, 2.31845], [4.40265, 7.625613, 4.6369], [4.40265, 9.320194, 6.95535], [4.40265, 7.625613, 9.2738], [4.40265, 9.320194, 11.59225]]}, "relaxed_by_dft_angstrom": {"symbols": ["Ti", "Ti", "Ti", "Ti", "Ti", "Ti", "Ti", "Ti", "Ti", "Ti", "Ti", "Ti", "Ti", "Ti", "Ti", "Ti", "Ti", "Ti", "Ti", "Ti", "Ti", "Ti", "Ti", "Ti", "Ti", "Ti", "Ti", "Ti", "Ti", "Ti", "Ti", "Ti", "Ti", "Ti", "Ti", "Ti", "Ti", "Ti", "Ti", "Ti", "Ti", "Ti", "Ti", "Ti", "Ti", "Ti", "Ti", "Ti", "Ti", "Ti", "Ti", "Ti", "Ti", "Ti", "Ti", "Ti", "Ti", "Ti", "Ti", "Ti", "Ti", "Ti", "Ti", "Ti", "Ti", "Ti", "Ti", "Ti", "Ti", "Ti", "Ti", "Ti", "Ti", "Ti", "Ti", "Ti", "Ti", "Ti", "Ti", "Ti", "Ti", "Ti", "Ti", "Ti", "Ti", "Ti", "Ti", "Ti", "Ti", "Ti", "Ti", "Ti", "Ti", "Ti", "Ti", "Ti"], "cell": [[11.7404, 0.0, 0.0], [-5.8702, 10.167485, 0.0], [0.0, 0.0, 13.9107]], "positions": [[-0.0, -0.0, -0.0], [0.0, 1.694581, 2.31845], [-0.0, -0.0, 4.6369], [0.0, 1.694581, 6.95535], [-0.0, -0.0, 9.2738], [0.0, 1.694581, 11.59225], [-1.46755, 2.541871, -0.0], [-1.46755, 4.236452, 2.31845], [-1.46755, 2.541871, 4.6369], [-1.46755, 4.236452, 6.95535], [-1.46755, 2.541871, 9.2738], [-1.46755, 4.236452, 11.59225], [-2.9351, 5.083742, -0.0], [-2.9351, 6.778323, 2.31845], [-2.9351, 5.083742, 4.6369], [-2.9351, 6.778323, 6.95535], [-2.9351, 5.083742, 9.2738], [-2.9351, 6.778323, 11.59225], [-4.40265, 7.625613, -0.0], [-4.40265, 9.320194, 2.31845], [-4.40265, 7.625613, 4.6369], [-4.40265, 9.320194, 6.95535], [-4.40265, 7.625613, 9.2738], [-4.40265, 9.320194, 11.59225], [2.9351, -0.0, -0.0], [2.9351, 1.694581, 2.31845], [2.9351, -0.0, 4.6369], [2.9351, 1.694581, 6.95535], [2.9351, -0.0, 9.2738], [2.9351, 1.694581, 11.59225], [1.46755, 2.541871, -0.0], [1.46755, 4.236452, 2.31845], [1.46755, 2.541871, 4.6369], [1.46755, 4.236452, 6.95535], [1.46755, 2.541871, 9.2738], [1.46755, 4.236452, 11.59225], [-0.0, 5.083742, -0.0], [-0.0, 6.778323, 2.31845], [-0.0, 5.083742, 4.6369], [-0.0, 6.778323, 6.95535], [-0.0, 5.083742, 9.2738], [-0.0, 6.778323, 11.59225], [-1.46755, 7.625613, -0.0], [-1.46755, 9.320194, 2.31845], [-1.46755, 7.625613, 4.6369], [-1.46755, 9.320194, 6.95535], [-1.46755, 7.625613, 9.2738], [-1.46755, 9.320194, 11.59225], [5.8702, -0.0, -0.0], [5.8702, 1.694581, 2.31845], [5.8702, -0.0, 4.6369], [5.8702, 1.694581, 6.95535], [5.8702, -0.0, 9.2738], [5.8702, 1.694581, 11.59225], [4.40265, 2.541871, -0.0], [4.40265, 4.236452, 2.31845], [4.40265, 2.541871, 4.6369], [4.40265, 4.236452, 6.95535], [4.40265, 2.541871, 9.2738], [4.40265, 4.236452, 11.59225], [2.9351, 5.083742, -0.0], [2.9351, 6.778323, 2.31845], [2.9351, 5.083742, 4.6369], [2.9351, 6.778323, 6.95535], [2.9351, 5.083742, 9.2738], [2.9351, 6.778323, 11.59225], [1.46755, 7.625613, -0.0], [1.46755, 9.320194, 2.31845], [1.46755, 7.625613, 4.6369], [1.46755, 9.320194, 6.95535], [1.46755, 7.625613, 9.2738], [1.46755, 9.320194, 11.59225], [8.8053, -0.0, -0.0], [8.8053, 1.694581, 2.31845], [8.8053, -0.0, 4.6369], [8.8053, 1.694581, 6.95535], [8.8053, -0.0, 9.2738], [8.8053, 1.694581, 11.59225], [7.33775, 2.541871, -0.0], [7.33775, 4.236452, 2.31845], [7.33775, 2.541871, 4.6369], [7.33775, 4.236452, 6.95535], [7.33775, 2.541871, 9.2738], [7.33775, 4.236452, 11.59225], [5.8702, 5.083742, -0.0], [5.8702, 6.778323, 2.31845], [5.8702, 5.083742, 4.6369], [5.8702, 6.778323, 6.95535], [5.8702, 5.083742, 9.2738], [5.8702, 6.778323, 11.59225], [4.40265, 7.625613, -0.0], [4.40265, 9.320194, 2.31845], [4.40265, 7.625613, 4.6369], [4.40265, 9.320194, 6.95535], [4.40265, 7.625613, 9.2738], [4.40265, 9.320194, 11.59225]]}}, {"cell": "grain with one Tc", "site": "in place of one Ti, 12 neighbours at 2.59–3.18 Å and the next at 3.65", "energy_from_the_grain_eV": 0.0, "k_mesh": [5, 5, 4], "energy_eV": -243324.58460061974, "stress_GPa": [[0.4554, 0.5132, -0.0], [0.5132, -0.1372, -0.0], [-0.0, -0.0, 0.311]], "total_site_moment_bohr_magnetons": 0.0, "start_made_by": "relaxation in the learned potential PET-MAD", "start_angstrom": {"symbols": ["Tc", "Ti", "Ti", "Ti", "Ti", "Ti", "Ti", "Ti", "Ti", "Ti", "Ti", "Ti", "Ti", "Ti", "Ti", "Ti", "Ti", "Ti", "Ti", "Ti", "Ti", "Ti", "Ti", "Ti", "Ti", "Ti", "Ti", "Ti", "Ti", "Ti", "Ti", "Ti", "Ti", "Ti", "Ti", "Ti", "Ti", "Ti", "Ti", "Ti", "Ti", "Ti", "Ti", "Ti", "Ti", "Ti", "Ti", "Ti", "Ti", "Ti", "Ti", "Ti", "Ti", "Ti", "Ti", "Ti", "Ti", "Ti", "Ti", "Ti", "Ti", "Ti", "Ti", "Ti", "Ti", "Ti", "Ti", "Ti", "Ti", "Ti", "Ti", "Ti", "Ti", "Ti", "Ti", "Ti", "Ti", "Ti", "Ti", "Ti", "Ti", "Ti", "Ti", "Ti", "Ti", "Ti", "Ti", "Ti", "Ti", "Ti", "Ti", "Ti", "Ti", "Ti", "Ti", "Ti"], "cell": [[11.7404, 0.0, 0.0], [-5.8702, 10.167485, 0.0], [0.0, 0.0, 13.9107]], "positions": [[0.35102, 0.206013, 0.004884], [-0.138556, 1.594525, 2.189473], [0.000358, 0.003558, 4.620899], [-0.047226, 1.683904, 6.960234], [0.000358, 0.003558, 9.299569], [-0.138556, 1.594525, 11.730995], [-1.539233, 2.725574, 0.004884], [-1.418183, 4.284169, 2.34314], [-1.481831, 2.555187, 4.632098], [-1.471975, 4.250999, 6.960234], [-1.481831, 2.555187, 9.28837], [-1.418183, 4.284169, 11.577328], [-2.888065, 5.11425, 0.004884], [-2.871995, 6.802245, 2.34314], [-2.968879, 5.067592, 4.631791], [-2.927617, 6.772245, 6.960234], [-2.968879, 5.067592, 9.288677], [-2.871995, 6.802245, 11.577328], [-4.282303, 7.476711, 0.004884], [-4.561481, 9.255257, 2.189473], [-4.401161, 7.611615, 4.632098], [-4.438412, 9.289661, 6.960234], [-4.401161, 7.611615, 9.28837], [-4.561481, 9.255257, 11.730995], [2.979394, -0.037022, 0.004884], [2.818137, 1.630404, 2.294299], [2.892574, -0.051746, 4.615297], [2.861977, 1.655715, 6.960234], [2.892574, -0.051746, 9.305171], [2.818137, 1.630404, 11.62617], [1.454733, 2.603769, 0.004884], [1.453067, 4.229637, 2.323538], [1.398571, 2.535943, 4.615297], [1.452942, 4.20268, 6.960234], [1.398571, 2.535943, 9.305171], [1.453067, 4.229637, 11.596931], [0.070452, 5.176645, 0.004884], [0.09023, 6.833769, 2.308456], [0.000448, 5.117877, 4.646561], [0.028634, 6.798206, 6.960234], [0.000448, 5.117877, 9.273907], [0.09023, 6.833769, 11.612012], [-1.354771, 7.645203, 0.004884], [-1.483596, 9.316087, 2.323538], [-1.440667, 7.613961, 4.646561], [-1.507004, 9.329457, 6.960234], [-1.440667, 7.613961, 9.273907], [-1.483596, 9.316087, 11.596931], [5.936569, 0.016881, 0.004884], [5.794333, 1.697406, 2.331242], [5.855099, -0.015569, 4.632309], [5.834794, 1.69225, 6.960234], [5.855099, -0.015569, 9.288159], [5.794333, 1.697406, 11.589226], [4.363316, 2.522513, 0.004884], [4.36426, 4.174364, 2.331242], [4.313533, 2.493771, 4.644347], [4.380026, 4.211982, 6.960234], [4.313533, 2.493771, 9.276121], [4.36426, 4.174364, 11.589226], [2.980001, 5.137807, 0.004884], [3.018182, 6.77144, 2.289623], [2.911164, 5.083476, 4.632309], [2.921885, 6.75806, 6.960234], [2.911164, 5.083476, 9.288159], [3.018182, 6.77144, 11.630845], [1.662731, 7.741653, 0.004884], [1.500227, 9.400615, 2.289623], [1.524398, 7.661786, 4.613075], [1.440492, 9.323909, 6.960234], [1.524398, 7.661786, 9.307393], [1.500227, 9.400615, 11.630845], [9.253398, 0.167006, 0.004884], [8.754424, 1.752703, 2.332563], [8.782842, 0.033801, 4.655528], [8.774353, 1.718719, 6.960234], [8.782842, 0.033801, 9.26494], [8.754424, 1.752703, 11.587905], [7.306889, 2.477263, 0.004884], [7.348907, 4.246245, 2.279989], [7.279281, 2.547719, 4.641111], [7.328248, 4.234317, 6.960234], [7.279281, 2.547719, 9.279357], [7.348907, 4.246245, 11.640479], [5.795915, 5.094347, 0.004884], [5.892195, 6.710229, 2.332563], [5.843127, 5.03521, 4.641111], [5.872728, 6.744481, 6.960234], [5.843127, 5.03521, 9.279357], [5.892195, 6.710229, 11.587905], [4.768428, 7.935202, 0.004884], [4.355039, 9.296058, 2.437789], [4.417791, 7.594291, 4.655528], [4.371892, 9.305788, 6.960234], [4.417791, 7.594291, 9.26494], [4.355039, 9.296058, 11.48268]]}, "relaxed_by_dft_angstrom": {"symbols": ["Tc", "Ti", "Ti", "Ti", "Ti", "Ti", "Ti", "Ti", "Ti", "Ti", "Ti", "Ti", "Ti", "Ti", "Ti", "Ti", "Ti", "Ti", "Ti", "Ti", "Ti", "Ti", "Ti", "Ti", "Ti", "Ti", "Ti", "Ti", "Ti", "Ti", "Ti", "Ti", "Ti", "Ti", "Ti", "Ti", "Ti", "Ti", "Ti", "Ti", "Ti", "Ti", "Ti", "Ti", "Ti", "Ti", "Ti", "Ti", "Ti", "Ti", "Ti", "Ti", "Ti", "Ti", "Ti", "Ti", "Ti", "Ti", "Ti", "Ti", "Ti", "Ti", "Ti", "Ti", "Ti", "Ti", "Ti", "Ti", "Ti", "Ti", "Ti", "Ti", "Ti", "Ti", "Ti", "Ti", "Ti", "Ti", "Ti", "Ti", "Ti", "Ti", "Ti", "Ti", "Ti", "Ti", "Ti", "Ti", "Ti", "Ti", "Ti", "Ti", "Ti", "Ti", "Ti", "Ti"], "cell": [[11.7404, 0.0, 0.0], [-5.8702, 10.167485, 0.0], [0.0, 0.0, 13.9107]], "positions": [[0.408977, 0.239475, 0.004884], [-0.057926, 1.661552, 2.256185], [0.006925, 0.00735, 4.611444], [-0.013453, 1.701449, 6.960234], [0.006925, 0.00735, 9.309024], [-0.057926, 1.661552, 11.664283], [-1.529544, 2.600871, 0.004884], [-1.462225, 4.255177, 2.333746], [-1.470268, 2.542125, 4.638661], [-1.478671, 4.244888, 6.960234], [-1.470268, 2.542125, 9.281807], [-1.462225, 4.255177, 11.586722], [-2.923138, 5.094, 0.004884], [-2.919124, 6.778599, 2.333746], [-2.965167, 5.069735, 4.633073], [-2.936258, 6.769502, 6.960234], [-2.965167, 5.069735, 9.287395], [-2.919124, 6.778599, 11.586722], [-4.385454, 7.547452, 0.004884], [-4.463119, 9.291571, 2.256185], [-4.406692, 7.62816, 4.638661], [-4.406331, 9.310137, 6.960234], [-4.406692, 7.62816, 9.281807], [-4.463119, 9.291571, 11.664283], [2.984621, -0.013293, 0.004884], [2.878227, 1.665097, 2.288124], [2.922962, -0.017567, 4.618288], [2.892456, 1.673312, 6.960234], [2.922962, -0.017567, 9.30218], [2.878227, 1.665097, 11.632344], [1.477896, 2.596432, 0.004884], [1.454534, 4.255804, 2.324852], [1.443365, 2.54517, 4.618288], [1.466467, 4.221359, 6.960234], [1.443365, 2.54517, 9.30218], [1.454534, 4.255804, 11.595616], [0.006308, 5.102537, 0.004884], [0.021972, 6.79436, 2.311103], [-0.008859, 5.100971, 4.649184], [0.020022, 6.793234, 6.960234], [-0.008859, 5.100971, 9.271284], [0.021972, 6.79436, 11.609365], [-1.451022, 7.626707, 0.004884], [-1.460201, 9.304274, 2.324852], [-1.459962, 7.614354, 4.649184], [-1.484065, 9.331831, 6.960234], [-1.459962, 7.614354, 9.271284], [-1.460201, 9.304274, 11.595616], [5.907676, 0.010064, 0.004884], [5.8224, 1.692794, 2.333392], [5.878988, -0.011029, 4.633334], [5.853067, 1.688165, 6.960234], [5.878988, -0.011029, 9.287134], [5.8224, 1.692794, 11.587076], [4.405301, 2.546753, 0.004884], [4.3743, 4.200977, 2.333392], [4.354364, 2.517345, 4.644445], [4.385625, 4.229849, 6.960234], [4.354364, 2.517345, 9.276023], [4.3743, 4.200977, 11.587076], [2.959651, 5.116193, 0.004884], [2.975465, 6.798196, 2.289127], [2.92704, 5.101895, 4.633334], [2.925157, 6.780476, 6.960234], [2.92704, 5.101895, 9.287134], [2.975465, 6.798196, 11.631341], [1.524831, 7.662036, 0.004884], [1.50204, 9.350243, 2.289127], [1.481213, 7.636853, 4.617589], [1.46154, 9.315534, 6.960234], [1.481213, 7.636853, 9.302879], [1.50204, 9.350243, 11.631341], [9.010958, 0.076468, 0.004884], [8.757603, 1.720536, 2.351816], [8.802613, 0.005428, 4.649032], [8.789385, 1.705592, 6.960234], [8.802613, 0.005428, 9.271436], [8.757603, 1.720536, 11.568652], [7.32555, 2.500433, 0.004884], [7.322815, 4.231181, 2.293401], [7.306093, 2.550516, 4.644719], [7.326137, 4.233099, 6.960234], [7.306093, 2.550516, 9.275749], [7.322815, 4.231181, 11.627067], [5.825311, 5.098923, 0.004884], [5.865927, 6.729066, 2.351816], [5.858955, 5.057031, 4.644719], [5.868876, 6.764062, 6.960234], [5.858955, 5.057031, 9.275749], [5.865927, 6.729066, 11.568652], [4.5688, 7.770512, 0.004884], [4.425616, 9.336805, 2.357421], [4.403105, 7.6256, 4.649032], [4.405257, 9.325051, 6.960234], [4.403105, 7.6256, 9.271436], [4.425616, 9.336805, 11.563047]]}}, {"cell": "clean Σ13(31-40) tilt boundary", "k_mesh": [4, 3, 2], "energy_eV": -280478.9120762817, "stress_GPa": [[-3.136, -0.0759, -0.1435], [-0.0759, -0.3206, -0.0244], [-0.1435, -0.0244, -0.8672]], "total_site_moment_bohr_magnetons": 0.0, "start_made_by": "relaxation in the learned potential PET-MAD", "start_angstrom": {"symbols": ["Ti", "Ti", "Ti", "Ti", "Ti", "Ti", "Ti", "Ti", "Ti", "Ti", "Ti", "Ti", "Ti", "Ti", "Ti", "Ti", "Ti", "Ti", "Ti", "Ti", "Ti", "Ti", "Ti", "Ti", "Ti", "Ti", "Ti", "Ti", "Ti", "Ti", "Ti", "Ti", "Ti", "Ti", "Ti", "Ti", "Ti", "Ti", "Ti", "Ti", "Ti", "Ti", "Ti", "Ti", "Ti", "Ti", "Ti", "Ti", "Ti", "Ti", "Ti", "Ti", "Ti", "Ti", "Ti", "Ti", "Ti", "Ti", "Ti", "Ti", "Ti", "Ti", "Ti", "Ti", "Ti", "Ti", "Ti", "Ti", "Ti", "Ti", "Ti", "Ti", "Ti", "Ti", "Ti", "Ti", "Ti", "Ti", "Ti", "Ti", "Ti", "Ti", "Ti", "Ti", "Ti", "Ti", "Ti", "Ti", "Ti", "Ti", "Ti", "Ti", "Ti", "Ti", "Ti", "Ti", "Ti", "Ti", "Ti", "Ti", "Ti", "Ti", "Ti", "Ti", "Ti", "Ti", "Ti", "Ti", "Ti", "Ti", "Ti", "Ti"], "cell": [[9.2738, 0.0, 0.0], [0.0, 10.582654, 0.0], [2.086605, -4.938572, 19.524311]], "positions": [[8.28454, 0.054344, 15.128377], [10.50137, 6.194177, 14.885966], [7.538523, 2.852863, 15.818952], [10.363365, -1.494287, 15.483573], [8.005874, 5.680644, 16.382661], [10.213457, 1.228113, 16.4364], [7.984972, -2.030272, 17.153544], [10.044853, 4.093215, 16.814181], [7.900077, 0.761094, 18.014877], [10.309619, -3.689929, 17.655989], [7.80404, 3.67524, 18.53224], [10.24223, -0.876169, 18.376243], [7.956606, -4.107916, 19.294708], [10.191912, 2.090138, 19.084585], [1.199149, 3.616692, 0.462917], [3.434455, 9.814746, 0.252795], [1.148831, 6.582999, 1.17126], [3.587021, 2.03159, 1.015263], [1.081442, 9.396759, 1.891513], [3.490984, 4.945736, 1.532626], [1.346208, 1.613615, 2.733321], [3.40609, 7.737102, 2.393959], [1.177604, 4.478717, 3.111103], [3.385187, 0.026186, 3.164842], [1.027696, 7.201117, 4.06393], [3.852539, 2.853967, 3.72855], [0.889691, -0.487348, 4.661536], [3.106521, 5.652486, 4.419126], [9.22433, 2.667513, 14.161333], [3.19349, -2.632634, 14.402546], [8.777668, 5.357126, 13.477312], [1.925109, 0.89383, 13.749151], [9.54044, -2.452385, 12.815077], [2.073404, 3.833525, 13.125368], [9.078475, 0.382243, 12.218897], [2.203842, 6.518549, 12.106542], [9.113709, 3.333952, 11.418415], [2.378839, -1.214925, 11.834881], [9.151986, 6.068601, 10.530876], [2.144233, 1.670867, 11.042547], [9.231581, -1.655996, 10.125378], [2.240914, 4.457767, 10.149531], [9.150147, 1.249063, 9.397972], [2.15948, 7.362826, 9.422124], [9.246828, 4.035963, 8.504955], [2.239075, -0.361771, 9.016626], [9.012222, 6.921755, 7.712621], [2.277352, 2.372878, 8.129088], [9.187219, -0.811719, 7.44096], [2.312587, 5.324586, 7.328606], [9.317657, 1.873305, 6.422135], [1.850622, 8.159215, 6.732426], [9.465952, 4.813, 5.798351], [2.613393, 0.349703, 6.07019], [8.197571, 8.339464, 5.144956], [2.166732, 3.039317, 5.38617], [3.64764, 0.054344, 15.128377], [5.86447, 6.194177, 14.885966], [2.901623, 2.852863, 15.818952], [5.726465, -1.494287, 15.483573], [3.368974, 5.680644, 16.382661], [5.576557, 1.228113, 16.4364], [3.348072, -2.030272, 17.153544], [5.407953, 4.093215, 16.814181], [3.263177, 0.761094, 18.014877], [5.672719, -3.689929, 17.655989], [3.16714, 3.67524, 18.53224], [5.60533, -0.876169, 18.376243], [3.319706, -4.107916, 19.294708], [5.555012, 2.090138, 19.084585], [5.836049, 3.616692, 0.462917], [8.071355, 9.814746, 0.252795], [5.785731, 6.582999, 1.17126], [8.223921, 2.03159, 1.015263], [5.718342, 9.396759, 1.891513], [8.127884, 4.945736, 1.532626], [5.983108, 1.613615, 2.733321], [8.04299, 7.737102, 2.393959], [5.814504, 4.478717, 3.111103], [8.022087, 0.026186, 3.164842], [5.664596, 7.201117, 4.06393], [8.489439, 2.853967, 3.72855], [5.526591, -0.487348, 4.661536], [7.743421, 5.652486, 4.419126], [4.58743, 2.667513, 14.161333], [7.83039, -2.632634, 14.402546], [4.140768, 5.357126, 13.477312], [6.562009, 0.89383, 13.749151], [4.90354, -2.452385, 12.815077], [6.710304, 3.833525, 13.125368], [4.441575, 0.382243, 12.218897], [6.840742, 6.518549, 12.106542], [4.476809, 3.333952, 11.418415], [7.015739, -1.214925, 11.834881], [4.515086, 6.068601, 10.530876], [6.781133, 1.670867, 11.042547], [4.594681, -1.655996, 10.125378], [6.877814, 4.457767, 10.149531], [4.513247, 1.249063, 9.397972], [6.79638, 7.362826, 9.422124], [4.609928, 4.035963, 8.504955], [6.875975, -0.361771, 9.016626], [4.375322, 6.921755, 7.712621], [6.914252, 2.372878, 8.129088], [4.550319, -0.811719, 7.44096], [6.949487, 5.324586, 7.328606], [4.680757, 1.873305, 6.422135], [6.487522, 8.159215, 6.732426], [4.829052, 4.813, 5.798351], [7.250293, 0.349703, 6.07019], [3.560671, 8.339464, 5.144956], [6.803632, 3.039317, 5.38617]]}, "relaxed_by_dft_angstrom": {"symbols": ["Ti", "Ti", "Ti", "Ti", "Ti", "Ti", "Ti", "Ti", "Ti", "Ti", "Ti", "Ti", "Ti", "Ti", "Ti", "Ti", "Ti", "Ti", "Ti", "Ti", "Ti", "Ti", "Ti", "Ti", "Ti", "Ti", "Ti", "Ti", "Ti", "Ti", "Ti", "Ti", "Ti", "Ti", "Ti", "Ti", "Ti", "Ti", "Ti", "Ti", "Ti", "Ti", "Ti", "Ti", "Ti", "Ti", "Ti", "Ti", "Ti", "Ti", "Ti", "Ti", "Ti", "Ti", "Ti", "Ti", "Ti", "Ti", "Ti", "Ti", "Ti", "Ti", "Ti", "Ti", "Ti", "Ti", "Ti", "Ti", "Ti", "Ti", "Ti", "Ti", "Ti", "Ti", "Ti", "Ti", "Ti", "Ti", "Ti", "Ti", "Ti", "Ti", "Ti", "Ti", "Ti", "Ti", "Ti", "Ti", "Ti", "Ti", "Ti", "Ti", "Ti", "Ti", "Ti", "Ti", "Ti", "Ti", "Ti", "Ti", "Ti", "Ti", "Ti", "Ti", "Ti", "Ti", "Ti", "Ti", "Ti", "Ti", "Ti", "Ti"], "cell": [[9.2738, 0.0, 0.0], [0.0, 10.582654, 0.0], [2.086605, -4.938572, 19.524311]], "positions": [[8.266245, -0.003844, 15.125327], [10.488684, 6.119645, 14.911225], [7.601742, 2.863128, 15.837667], [10.343627, -1.551484, 15.533203], [7.991599, 5.681297, 16.443662], [10.244124, 1.194685, 16.413109], [7.950306, -2.040427, 17.19225], [10.093816, 4.073308, 16.882448], [7.910004, 0.767075, 17.980974], [10.285554, -3.683872, 17.661337], [7.833141, 3.657098, 18.557568], [10.222191, -0.878294, 18.394464], [7.947344, -4.088056, 19.29952], [10.214422, 2.043683, 19.083473], [1.176639, 3.663147, 0.464029], [3.443718, 9.794886, 0.247982], [1.16887, 6.585124, 1.153038], [3.55792, 2.049732, 0.989935], [1.105507, 9.390702, 1.886165], [3.481057, 4.939755, 1.566528], [1.297245, 1.633522, 2.665054], [3.440755, 7.747257, 2.355253], [1.146937, 4.512145, 3.134393], [3.399462, 0.025533, 3.103841], [1.047434, 7.258314, 4.0143], [3.789319, 2.843702, 3.709835], [0.902377, -0.412815, 4.636277], [3.124816, 5.710673, 4.422176], [9.23041, 2.62554, 14.116963], [3.206888, -2.692462, 14.452464], [8.82481, 5.311663, 13.444288], [1.936064, 0.812288, 13.72427], [9.512648, -2.419723, 12.813399], [2.11737, 3.764682, 13.100728], [9.10428, 0.410212, 12.159538], [2.169004, 6.491472, 12.125931], [9.143169, 3.333716, 11.389454], [2.366476, -1.235673, 11.780823], [9.128286, 6.096689, 10.534258], [2.159727, 1.670412, 11.020416], [9.245279, -1.649528, 10.119512], [2.241889, 4.450624, 10.15898], [9.149172, 1.256206, 9.388523], [2.145783, 7.356358, 9.427991], [9.231334, 4.036418, 8.527087], [2.262776, -0.389859, 9.013244], [9.024585, 6.942502, 7.76668], [2.247892, 2.373114, 8.158049], [9.222057, -0.784643, 7.421572], [2.286781, 5.296618, 7.387965], [9.273691, 1.942148, 6.446775], [1.878413, 8.126553, 6.734103], [9.454997, 4.894541, 5.823233], [2.566251, 0.395167, 6.103214], [8.184173, 8.399292, 5.095038], [2.160651, 3.08129, 5.43054], [3.629345, -0.003844, 15.125327], [5.851784, 6.119645, 14.911225], [2.964842, 2.863128, 15.837667], [5.706727, -1.551484, 15.533203], [3.354699, 5.681297, 16.443662], [5.607224, 1.194685, 16.413109], [3.313406, -2.040427, 17.19225], [5.456916, 4.073308, 16.882448], [3.273104, 0.767075, 17.980974], [5.648654, -3.683872, 17.661337], [3.196241, 3.657098, 18.557568], [5.585291, -0.878294, 18.394464], [3.310444, -4.088056, 19.29952], [5.577522, 2.043683, 19.083473], [5.813539, 3.663147, 0.464029], [8.080618, 9.794886, 0.247982], [5.80577, 6.585124, 1.153038], [8.19482, 2.049732, 0.989935], [5.742407, 9.390702, 1.886165], [8.117957, 4.939755, 1.566528], [5.934145, 1.633522, 2.665054], [8.077655, 7.747257, 2.355253], [5.783837, 4.512145, 3.134393], [8.036362, 0.025533, 3.103841], [5.684334, 7.258314, 4.0143], [8.426219, 2.843702, 3.709835], [5.539277, -0.412815, 4.636277], [7.761716, 5.710673, 4.422176], [4.59351, 2.62554, 14.116963], [7.843788, -2.692462, 14.452464], [4.18791, 5.311663, 13.444288], [6.572964, 0.812288, 13.72427], [4.875748, -2.419723, 12.813399], [6.75427, 3.764682, 13.100728], [4.46738, 0.410212, 12.159538], [6.805904, 6.491472, 12.125931], [4.506269, 3.333716, 11.389454], [7.003376, -1.235673, 11.780823], [4.491386, 6.096689, 10.534258], [6.796627, 1.670412, 11.020416], [4.608379, -1.649528, 10.119512], [6.878789, 4.450624, 10.15898], [4.512272, 1.256206, 9.388523], [6.782683, 7.356358, 9.427991], [4.594434, 4.036418, 8.527087], [6.899676, -0.389859, 9.013244], [4.387685, 6.942502, 7.76668], [6.884792, 2.373114, 8.158049], [4.585157, -0.784643, 7.421572], [6.923681, 5.296618, 7.387965], [4.636791, 1.942148, 6.446775], [6.515313, 8.126553, 6.734103], [4.818097, 4.894541, 5.823233], [7.203151, 0.395167, 6.103214], [3.547273, 8.399292, 5.095038], [6.797551, 3.08129, 5.43054]]}}, {"cell": "Σ13(31-40) tilt boundary with one Tc", "site": "in place of one Ti, 0.3 Å from site 1, 6 neighbours at 2.31–2.83 Å and the next at 3.08", "energy_from_the_grain_eV": -0.871, "k_mesh": [4, 3, 2], "energy_eV": -283385.1007524419, "stress_GPa": [[-2.9802, -0.0563, -0.2717], [-0.0563, -0.0989, -0.1225], [-0.2717, -0.1225, -0.6063]], "total_site_moment_bohr_magnetons": 0.0, "start_made_by": "relaxation in the learned potential PET-MAD", "start_angstrom": {"symbols": ["Ti", "Ti", "Ti", "Ti", "Ti", "Ti", "Ti", "Ti", "Ti", "Ti", "Ti", "Ti", "Ti", "Ti", "Ti", "Ti", "Ti", "Ti", "Ti", "Ti", "Ti", "Ti", "Ti", "Ti", "Ti", "Ti", "Ti", "Ti", "Ti", "Ti", "Ti", "Ti", "Ti", "Ti", "Ti", "Ti", "Ti", "Ti", "Ti", "Ti", "Ti", "Ti", "Ti", "Ti", "Ti", "Ti", "Ti", "Ti", "Ti", "Ti", "Ti", "Ti", "Ti", "Ti", "Ti", "Ti", "Ti", "Ti", "Ti", "Ti", "Ti", "Ti", "Ti", "Ti", "Ti", "Ti", "Ti", "Ti", "Ti", "Ti", "Ti", "Ti", "Ti", "Ti", "Ti", "Ti", "Ti", "Ti", "Ti", "Ti", "Ti", "Ti", "Ti", "Ti", "Ti", "Ti", "Ti", "Ti", "Tc", "Ti", "Ti", "Ti", "Ti", "Ti", "Ti", "Ti", "Ti", "Ti", "Ti", "Ti", "Ti", "Ti", "Ti", "Ti", "Ti", "Ti", "Ti", "Ti", "Ti", "Ti", "Ti", "Ti"], "cell": [[9.2738, 0.0, 0.0], [0.0, 10.582654, 0.0], [2.086605, -4.938572, 19.524311]], "positions": [[8.287221, 0.024995, 15.152325], [10.499519, 6.141007, 14.896014], [7.61491, 2.879622, 15.84631], [10.370472, -1.531269, 15.521409], [8.012426, 5.692131, 16.446536], [10.256023, 1.217451, 16.421596], [7.970816, -2.033384, 17.188769], [10.112477, 4.098641, 16.888679], [7.921281, 0.77543, 17.994104], [10.30802, -3.665633, 17.648338], [7.842683, 3.661889, 18.567497], [10.240072, -0.874248, 18.386841], [7.961898, -4.084309, 19.30172], [10.224379, 2.052963, 19.089053], [1.183297, 3.664346, 0.447664], [3.453266, 9.799393, 0.26116], [1.172662, 6.586314, 1.15455], [3.56098, 2.049762, 0.996166], [1.109594, 9.395353, 1.886167], [3.483952, 4.938209, 1.560331], [1.296571, 1.628169, 2.6642], [3.440699, 7.744849, 2.362589], [1.147881, 4.50354, 3.130593], [3.399159, 0.022126, 3.119197], [1.045571, 7.251673, 4.017004], [3.796381, 2.836061, 3.720793], [0.898418, -0.418591, 4.644309], [3.127711, 5.701762, 4.421959], [9.24481, 2.655601, 14.127305], [3.275761, -2.670244, 14.344387], [8.81856, 5.338449, 13.452667], [1.947323, 0.853682, 13.726383], [9.522076, -2.4092, 12.818471], [2.128325, 3.808391, 13.103308], [9.108541, 0.423208, 12.183624], [2.173273, 6.534694, 12.091704], [9.137768, 3.340364, 11.399533], [2.310335, -1.177482, 11.766755], [9.08889, 6.1008, 10.576889], [2.151225, 1.693305, 11.029824], [9.232132, -1.647214, 10.130217], [2.220711, 4.472777, 10.163216], [9.143091, 1.233426, 9.409433], [2.104304, 7.343512, 9.409014], [9.210259, 4.036768, 8.553489], [2.26046, -0.404016, 9.025937], [9.01285, 6.921977, 7.765649], [2.236341, 2.367629, 8.170515], [9.213396, -0.801905, 7.439362], [2.284211, 5.273251, 7.384558], [9.266784, 1.933161, 6.462794], [1.866788, 8.111956, 6.730098], [9.4519, 4.876538, 5.829231], [2.561457, 0.382092, 6.120311], [8.17871, 8.393597, 5.099746], [2.157085, 3.063571, 5.429678], [3.648298, 0.007684, 15.118003], [5.874672, 6.102077, 14.93857], [2.979263, 2.884779, 15.833972], [5.729389, -1.559529, 15.511376], [3.379909, 5.71533, 16.406646], [5.622334, 1.196721, 16.418364], [3.339633, -2.037996, 17.153889], [5.465507, 4.081258, 16.897657], [3.28515, 0.77861, 17.972964], [5.669968, -3.684211, 17.666827], [3.202517, 3.672446, 18.55556], [5.597531, -0.882262, 18.382367], [3.321876, -4.080381, 19.280442], [5.583067, 2.0486, 19.087619], [5.82034, 3.662612, 0.459181], [8.089953, 9.80376, 0.255342], [5.808617, 6.586306, 1.16295], [8.201571, 2.053221, 0.995804], [5.748543, 9.389778, 1.896247], [8.121823, 4.941938, 1.563073], [5.933772, 1.627465, 2.669077], [8.081017, 7.744617, 2.36209], [5.784643, 4.504011, 3.135314], [8.03546, 0.024995, 3.118076], [5.682778, 7.253291, 4.019502], [8.430665, 2.83899, 3.718563], [5.534875, -0.419207, 4.651428], [7.761642, 5.702387, 4.427586], [4.603505, 2.636602, 14.123983], [7.879117, -2.665854, 14.451926], [4.237324, 5.320337, 13.43382], [6.57553, 0.810858, 13.741089], [5.01807, -2.164638, 12.865733], [6.759458, 3.784076, 13.106399], [4.467659, 0.410364, 12.168785], [6.686097, 6.540412, 12.179503], [4.494561, 3.327213, 11.404174], [6.950387, -1.229753, 11.796792], [4.461463, 6.092407, 10.517514], [6.798306, 1.678265, 11.032327], [4.579467, -1.741866, 10.18354], [6.854343, 4.460321, 10.187023], [4.504518, 1.22324, 9.418199], [6.774463, 7.33348, 9.408095], [4.583196, 4.016653, 8.550493], [6.878019, -0.408702, 9.033621], [4.373944, 6.928094, 7.77885], [6.876714, 2.358776, 8.178514], [4.577955, -0.815927, 7.453525], [6.914029, 5.274794, 7.387877], [4.630551, 1.921204, 6.472638], [6.506757, 8.11239, 6.736782], [4.812986, 4.877326, 5.82827], [7.198476, 0.384333, 6.1205], [3.542963, 8.392051, 5.103939], [6.788129, 3.063817, 5.434823]]}, "relaxed_by_dft_angstrom": {"symbols": ["Ti", "Ti", "Ti", "Ti", "Ti", "Ti", "Ti", "Ti", "Ti", "Ti", "Ti", "Ti", "Ti", "Ti", "Ti", "Ti", "Ti", "Ti", "Ti", "Ti", "Ti", "Ti", "Ti", "Ti", "Ti", "Ti", "Ti", "Ti", "Ti", "Ti", "Ti", "Ti", "Ti", "Ti", "Ti", "Ti", "Ti", "Ti", "Ti", "Ti", "Ti", "Ti", "Ti", "Ti", "Ti", "Ti", "Ti", "Ti", "Ti", "Ti", "Ti", "Ti", "Ti", "Ti", "Ti", "Ti", "Ti", "Ti", "Ti", "Ti", "Ti", "Ti", "Ti", "Ti", "Ti", "Ti", "Ti", "Ti", "Ti", "Ti", "Ti", "Ti", "Ti", "Ti", "Ti", "Ti", "Ti", "Ti", "Ti", "Ti", "Ti", "Ti", "Ti", "Ti", "Ti", "Ti", "Ti", "Ti", "Tc", "Ti", "Ti", "Ti", "Ti", "Ti", "Ti", "Ti", "Ti", "Ti", "Ti", "Ti", "Ti", "Ti", "Ti", "Ti", "Ti", "Ti", "Ti", "Ti", "Ti", "Ti", "Ti", "Ti"], "cell": [[9.2738, 0.0, 0.0], [0.0, 10.582654, 0.0], [2.086605, -4.938572, 19.524311]], "positions": [[8.277619, 0.008868, 15.150623], [10.495368, 6.14794, 14.895702], [7.619634, 2.866638, 15.851346], [10.372472, -1.544278, 15.500916], [8.014013, 5.677817, 16.447002], [10.247583, 1.205685, 16.417783], [7.98459, -2.039215, 17.184711], [10.115412, 4.086234, 16.886894], [7.921196, 0.76719, 17.998962], [10.309636, -3.676065, 17.65188], [7.845974, 3.659086, 18.564079], [10.2479, -0.874805, 18.378141], [7.965253, -4.087813, 19.300847], [10.231004, 2.052855, 19.08164], [1.190389, 3.662397, 0.448782], [3.459356, 9.79708, 0.261472], [1.180047, 6.588174, 1.150641], [3.566225, 2.052729, 0.992313], [1.115242, 9.395239, 1.889144], [3.49574, 4.938174, 1.561367], [1.30035, 1.632803, 2.661056], [3.445397, 7.745306, 2.360218], [1.155817, 4.508231, 3.125645], [3.402524, 0.027103, 3.118329], [1.043223, 7.254756, 4.013546], [3.797378, 2.842233, 3.720202], [0.898987, -0.411176, 4.648495], [3.11807, 5.70626, 4.428489], [9.246432, 2.648479, 14.12965], [3.267199, -2.670487, 14.330229], [8.827071, 5.330474, 13.447773], [1.950134, 0.846738, 13.717577], [9.518809, -2.412893, 12.805986], [2.11675, 3.820036, 13.106876], [9.093422, 0.402697, 12.183025], [2.151884, 6.519464, 12.090087], [9.125476, 3.335914, 11.409181], [2.347279, -1.222003, 11.773148], [9.100163, 6.088787, 10.532939], [2.127195, 1.6894, 11.041357], [9.22491, -1.653673, 10.138431], [2.221188, 4.455304, 10.162317], [9.130576, 1.246886, 9.408973], [2.112088, 7.349388, 9.402892], [9.207065, 4.02847, 8.544282], [2.247969, -0.388617, 9.025943], [9.009508, 6.933026, 7.743012], [2.239874, 2.371994, 8.175833], [9.196483, -0.796324, 7.445877], [2.276206, 5.274279, 7.388642], [9.265958, 1.941002, 6.463835], [1.863292, 8.116963, 6.726075], [9.452612, 4.879904, 5.815089], [2.558368, 0.385469, 6.122383], [8.174841, 8.403689, 5.092661], [2.154851, 3.065983, 5.429214], [3.618452, 0.005052, 15.147915], [5.874906, 6.122855, 14.941393], [2.972212, 2.877814, 15.842132], [5.733517, -1.533666, 15.501695], [3.375871, 5.705055, 16.405993], [5.617438, 1.2038, 16.417105], [3.351191, -2.051494, 17.158933], [5.475569, 4.082766, 16.884042], [3.284606, 0.773912, 17.978494], [5.680739, -3.690654, 17.65698], [3.212989, 3.671905, 18.553767], [5.602806, -0.880445, 18.384384], [3.326573, -4.084329, 19.285589], [5.588449, 2.043579, 19.086273], [5.827956, 3.659544, 0.454912], [8.093091, 9.797666, 0.253033], [5.816462, 6.588256, 1.158854], [8.206336, 2.054517, 0.990657], [5.752852, 9.38762, 1.901312], [8.131719, 4.940504, 1.554514], [5.936193, 1.630127, 2.664294], [8.085508, 7.744175, 2.356339], [5.795259, 4.505441, 3.132489], [8.040533, 0.029001, 3.110777], [5.679514, 7.250188, 4.019567], [8.429796, 2.840783, 3.715595], [5.535414, -0.410841, 4.654945], [7.755124, 5.704414, 4.427755], [4.591801, 2.643471, 14.135986], [7.863325, -2.674923, 14.453425], [4.240124, 5.32917, 13.4365], [6.578261, 0.825722, 13.732999], [5.033108, -2.208472, 12.922201], [6.750028, 3.786531, 13.129116], [4.446493, 0.405492, 12.203399], [6.776798, 6.556558, 12.140904], [4.482303, 3.338911, 11.42004], [6.956796, -1.237017, 11.807616], [4.460284, 6.125221, 10.549598], [6.769055, 1.680365, 11.04998], [4.574094, -1.727032, 10.167933], [6.847477, 4.452535, 10.188462], [4.495692, 1.241253, 9.431148], [6.774266, 7.328361, 9.412019], [4.582995, 4.031913, 8.546038], [6.861352, -0.401806, 9.045753], [4.376334, 6.927778, 7.764287], [6.869513, 2.359812, 8.180635], [4.569993, -0.799913, 7.453093], [6.917008, 5.274594, 7.389138], [4.627835, 1.926484, 6.474687], [6.50338, 8.11988, 6.731372], [4.807438, 4.875377, 5.828879], [7.19742, 0.389592, 6.120919], [3.543009, 8.399577, 5.100705], [6.787243, 3.067732, 5.437113]]}}, {"cell": "Σ13(31-40) tilt boundary with one Tc", "site": "in place of one Ti, 0.4 Å from site 4, 6 neighbours at 2.31–2.92 Å and the next at 3.12", "energy_from_the_grain_eV": -0.831, "k_mesh": [4, 3, 2], "energy_eV": -283385.0620210614, "stress_GPa": [[-2.9845, -0.0391, -0.3147], [-0.0391, -0.0496, 0.0244], [-0.3147, 0.0244, -0.6583]], "total_site_moment_bohr_magnetons": 0.0, "start_made_by": "relaxation in the learned potential PET-MAD", "start_angstrom": {"symbols": ["Ti", "Ti", "Ti", "Ti", "Ti", "Ti", "Ti", "Ti", "Ti", "Ti", "Ti", "Ti", "Ti", "Ti", "Ti", "Ti", "Ti", "Ti", "Ti", "Ti", "Ti", "Ti", "Ti", "Ti", "Ti", "Ti", "Ti", "Ti", "Ti", "Ti", "Ti", "Ti", "Ti", "Ti", "Ti", "Ti", "Ti", "Ti", "Ti", "Ti", "Ti", "Ti", "Ti", "Ti", "Ti", "Ti", "Ti", "Ti", "Ti", "Ti", "Ti", "Ti", "Ti", "Ti", "Ti", "Ti", "Ti", "Ti", "Ti", "Ti", "Ti", "Ti", "Ti", "Ti", "Ti", "Ti", "Ti", "Ti", "Ti", "Ti", "Ti", "Ti", "Ti", "Ti", "Ti", "Ti", "Ti", "Ti", "Ti", "Ti", "Ti", "Tc", "Ti", "Ti", "Ti", "Ti", "Ti", "Ti", "Ti", "Ti", "Ti", "Ti", "Ti", "Ti", "Ti", "Ti", "Ti", "Ti", "Ti", "Ti", "Ti", "Ti", "Ti", "Ti", "Ti", "Ti", "Ti", "Ti", "Ti", "Ti", "Ti", "Ti"], "cell": [[9.2738, 0.0, 0.0], [0.0, 10.582654, 0.0], [2.086605, -4.938572, 19.524311]], "positions": [[8.26978, 0.016376, 15.119945], [10.48557, 6.134912, 14.930207], [7.599328, 2.889411, 15.838881], [10.340187, -1.535522, 15.541277], [7.987562, 5.704856, 16.462999], [10.23997, 1.214131, 16.416839], [7.938329, -2.024874, 17.184489], [10.087769, 4.094778, 16.912322], [7.901849, 0.797081, 17.967062], [10.273325, -3.656634, 17.695591], [7.820202, 3.67128, 18.576445], [10.199103, -0.865624, 18.410648], [7.937541, -4.067344, 19.323382], [10.196814, 2.060461, 19.107501], [1.162016, 3.688173, 0.437991], [3.436811, 9.815209, 0.272408], [1.140722, 6.567774, 1.18361], [3.532256, 2.058314, 0.996305], [1.106617, 9.37663, 1.904633], [3.433754, 4.940641, 1.609599], [1.241911, 1.639814, 2.67648], [3.431703, 7.744097, 2.369854], [1.021595, 4.465876, 3.184104], [3.409037, 0.02484, 3.11995], [1.057715, 7.239032, 4.031729], [3.805285, 2.841222, 3.712923], [0.916572, -0.405218, 4.652681], [3.128321, 5.690631, 4.431095], [9.22908, 2.641569, 14.12241], [3.203979, -2.676955, 14.455994], [8.819959, 5.326134, 13.459412], [1.934111, 0.82703, 13.724394], [9.513633, -2.407426, 12.817496], [2.116331, 3.774351, 13.102456], [9.107639, 0.421903, 12.151845], [2.178279, 6.50101, 12.133114], [9.147912, 3.340973, 11.393086], [2.367731, -1.225392, 11.782741], [9.13905, 6.101584, 10.547026], [2.170314, 1.679172, 11.014401], [9.253197, -1.645908, 10.121366], [2.25622, 4.457861, 10.163201], [9.166748, 1.26668, 9.37269], [2.158981, 7.35726, 9.432112], [9.255936, 4.042825, 8.538776], [2.279249, -0.387247, 9.019725], [9.032046, 6.94211, 7.773289], [2.277422, 2.378139, 8.151178], [9.242976, -0.790165, 7.423702], [2.305309, 5.294839, 7.38694], [9.307044, 1.946643, 6.440025], [1.893495, 8.117568, 6.741852], [9.470207, 4.906964, 5.861289], [2.59345, 0.376509, 6.130525], [8.195089, 8.403391, 5.094197], [2.193695, 3.058891, 5.424309], [3.632559, 0.015831, 15.125562], [5.849565, 6.134235, 14.925863], [2.961316, 2.888233, 15.846386], [5.704647, -1.533447, 15.53317], [3.349835, 5.704355, 16.465795], [5.599437, 1.218926, 16.418349], [3.303662, -2.019551, 17.195024], [5.449624, 4.090326, 16.905908], [3.252963, 0.792641, 17.980572], [5.63434, -3.663226, 17.68792], [3.181761, 3.676747, 18.586897], [5.56089, -0.845629, 18.389596], [3.279967, -4.068003, 19.334908], [5.554903, 2.045062, 19.106343], [5.75453, 3.688133, 0.428391], [8.068676, 9.82649, 0.290392], [5.781878, 6.568703, 1.162396], [8.149532, 2.147996, 1.058601], [5.736532, 9.369004, 1.905587], [8.075297, 4.931657, 1.555971], [5.88316, 1.598918, 2.640848], [8.066826, 7.750321, 2.371724], [5.793447, 4.468111, 3.096511], [8.043354, 0.045663, 3.122002], [5.696122, 7.21871, 4.022267], [8.59688, 2.595155, 3.785003], [5.552117, -0.44253, 4.638641], [7.813199, 5.718092, 4.421829], [4.592964, 2.642283, 14.123134], [7.838921, -2.675627, 14.448178], [4.181757, 5.324569, 13.459852], [6.573003, 0.830754, 13.719318], [4.875127, -2.409838, 12.814922], [6.753531, 3.776851, 13.095128], [4.47036, 0.421541, 12.155531], [6.811049, 6.499507, 12.125197], [4.512395, 3.340403, 11.392435], [7.00277, -1.223269, 11.777212], [4.50211, 6.097502, 10.538739], [6.806685, 1.67982, 11.006476], [4.622352, -1.645337, 10.121861], [6.889982, 4.453064, 10.143506], [4.537319, 1.260208, 9.374832], [6.789569, 7.349695, 9.420606], [4.613052, 4.030826, 8.521624], [6.918195, -0.387947, 9.000435], [4.404599, 6.925225, 7.759007], [6.917228, 2.393729, 8.114953], [4.606313, -0.798679, 7.425434], [6.94399, 5.271645, 7.362175], [4.672785, 1.933481, 6.427625], [6.530373, 8.114624, 6.728883], [4.836098, 4.869256, 5.806642], [7.216839, 0.387806, 6.106736], [3.561922, 8.381799, 5.099284], [6.8895, 3.069034, 5.314534]]}, "relaxed_by_dft_angstrom": {"symbols": ["Ti", "Ti", "Ti", "Ti", "Ti", "Ti", "Ti", "Ti", "Ti", "Ti", "Ti", "Ti", "Ti", "Ti", "Ti", "Ti", "Ti", "Ti", "Ti", "Ti", "Ti", "Ti", "Ti", "Ti", "Ti", "Ti", "Ti", "Ti", "Ti", "Ti", "Ti", "Ti", "Ti", "Ti", "Ti", "Ti", "Ti", "Ti", "Ti", "Ti", "Ti", "Ti", "Ti", "Ti", "Ti", "Ti", "Ti", "Ti", "Ti", "Ti", "Ti", "Ti", "Ti", "Ti", "Ti", "Ti", "Ti", "Ti", "Ti", "Ti", "Ti", "Ti", "Ti", "Ti", "Ti", "Ti", "Ti", "Ti", "Ti", "Ti", "Ti", "Ti", "Ti", "Ti", "Ti", "Ti", "Ti", "Ti", "Ti", "Ti", "Ti", "Tc", "Ti", "Ti", "Ti", "Ti", "Ti", "Ti", "Ti", "Ti", "Ti", "Ti", "Ti", "Ti", "Ti", "Ti", "Ti", "Ti", "Ti", "Ti", "Ti", "Ti", "Ti", "Ti", "Ti", "Ti", "Ti", "Ti", "Ti", "Ti", "Ti", "Ti"], "cell": [[9.2738, 0.0, 0.0], [0.0, 10.582654, 0.0], [2.086605, -4.938572, 19.524311]], "positions": [[8.262716, 0.007998, 15.126418], [10.482684, 6.123468, 14.926286], [7.597107, 2.883846, 15.838555], [10.337794, -1.541632, 15.535344], [7.979425, 5.700088, 16.458049], [10.231283, 1.208985, 16.423558], [7.941625, -2.028074, 17.184523], [10.085341, 4.08936, 16.913978], [7.890192, 0.794173, 17.977399], [10.266664, -3.665385, 17.685909], [7.82413, 3.668494, 18.578294], [10.202416, -0.855929, 18.40551], [7.926573, -4.079607, 19.305977], [10.19278, 2.052432, 19.10582], [1.175518, 3.699428, 0.445432], [3.421483, 9.811472, 0.263176], [1.120979, 6.583698, 1.186547], [3.53203, 2.063178, 1.005578], [1.072885, 9.386926, 1.916515], [3.442181, 4.965845, 1.571941], [1.254825, 1.64996, 2.692692], [3.418525, 7.761126, 2.368399], [1.118755, 4.449359, 3.154078], [3.397486, 0.045771, 3.109611], [1.041541, 7.24105, 4.044813], [3.799143, 2.845769, 3.697552], [0.913203, -0.409058, 4.650467], [3.124444, 5.706379, 4.424724], [9.230454, 2.635138, 14.12295], [3.204117, -2.687034, 14.457088], [8.825292, 5.319362, 13.449048], [1.936154, 0.821681, 13.728598], [9.513174, -2.411012, 12.81829], [2.120096, 3.767997, 13.101069], [9.11301, 0.421959, 12.155021], [2.178435, 6.497777, 12.133674], [9.156194, 3.336586, 11.391147], [2.373084, -1.232813, 11.78649], [9.14429, 6.103701, 10.544432], [2.177917, 1.675794, 11.013617], [9.258193, -1.6427, 10.124999], [2.261417, 4.457875, 10.163786], [9.167952, 1.270042, 9.381768], [2.159081, 7.360199, 9.43014], [9.271387, 4.051115, 8.520897], [2.277523, -0.383362, 9.023777], [9.043143, 6.935937, 7.768713], [2.294818, 2.376738, 8.159559], [9.240289, -0.795384, 7.424683], [2.310016, 5.306249, 7.386997], [9.317202, 1.914682, 6.44942], [1.89974, 8.129269, 6.743854], [9.460845, 4.889972, 5.851803], [2.594305, 0.39598, 6.116628], [8.188961, 8.392548, 5.113257], [2.18252, 3.073533, 5.436486], [3.626996, 0.005724, 15.126671], [5.847639, 6.121867, 14.917582], [2.957286, 2.88347, 15.845858], [5.702737, -1.547374, 15.527353], [3.344291, 5.695463, 16.464021], [5.593266, 1.211877, 16.414022], [3.295728, -2.025497, 17.186793], [5.448442, 4.080721, 16.90392], [3.254498, 0.793776, 17.982561], [5.625036, -3.663379, 17.682692], [3.176168, 3.671548, 18.58231], [5.560452, -0.857489, 18.369029], [3.272464, -4.068915, 19.326143], [5.545364, 2.054409, 19.104487], [5.760289, 3.685195, 0.429351], [8.065988, 9.820909, 0.292098], [5.780399, 6.586749, 1.161529], [8.155349, 2.129031, 1.0325], [5.716844, 9.390495, 1.902623], [8.073556, 4.888733, 1.592429], [5.932609, 1.648746, 2.662356], [8.04681, 7.749723, 2.388985], [5.775533, 4.48699, 3.091552], [8.024126, 0.04856, 3.161172], [5.6758, 7.219421, 4.025081], [8.644939, 2.616279, 3.868495], [5.552458, -0.430422, 4.626025], [7.805074, 5.711865, 4.411193], [4.595377, 2.634543, 14.119477], [7.84128, -2.686221, 14.45143], [4.1851, 5.315879, 13.451385], [6.578717, 0.825951, 13.719939], [4.877375, -2.415962, 12.814358], [6.756964, 3.775758, 13.092538], [4.475225, 0.4189, 12.157068], [6.812803, 6.497577, 12.124948], [4.521866, 3.33708, 11.387378], [7.007158, -1.226573, 11.77689], [4.505747, 6.099337, 10.536839], [6.811896, 1.678677, 11.009205], [4.625911, -1.645713, 10.117047], [6.901104, 4.456176, 10.141998], [4.545215, 1.256049, 9.376578], [6.793614, 7.351182, 9.420865], [4.614468, 4.043314, 8.52583], [6.91929, -0.387033, 9.003617], [4.407961, 6.935677, 7.758713], [6.921356, 2.407405, 8.125485], [4.596471, -0.785009, 7.424732], [6.941988, 5.272552, 7.357813], [4.680233, 1.948231, 6.4121], [6.52664, 8.116286, 6.735254], [4.817456, 4.863971, 5.804455], [7.200472, 0.392859, 6.127478], [3.561004, 8.395376, 5.099923], [6.87236, 3.058794, 5.289711]]}}, {"cell": "Σ13(31-40) tilt boundary with one Tc", "site": "in place of one Ti, 0.3 Å from site 8, 11 neighbours at 2.26–3.22 Å and the next at 3.51", "energy_from_the_grain_eV": -0.742, "k_mesh": [4, 3, 2], "energy_eV": -283384.9742862536, "stress_GPa": [[-3.0358, -0.027, -0.2512], [-0.027, -0.0491, 0.1407], [-0.2512, 0.1407, -0.777]], "total_site_moment_bohr_magnetons": 0.0, "start_made_by": "relaxation in the learned potential PET-MAD", "start_angstrom": {"symbols": ["Ti", "Ti", "Ti", "Ti", "Ti", "Ti", "Ti", "Ti", "Ti", "Ti", "Ti", "Ti", "Ti", "Ti", "Ti", "Ti", "Ti", "Ti", "Ti", "Ti", "Ti", "Ti", "Ti", "Ti", "Ti", "Ti", "Ti", "Ti", "Ti", "Ti", "Ti", "Ti", "Ti", "Ti", "Ti", "Ti", "Ti", "Ti", "Ti", "Ti", "Ti", "Ti", "Ti", "Ti", "Ti", "Ti", "Ti", "Ti", "Ti", "Ti", "Ti", "Ti", "Ti", "Ti", "Tc", "Ti", "Ti", "Ti", "Ti", "Ti", "Ti", "Ti", "Ti", "Ti", "Ti", "Ti", "Ti", "Ti", "Ti", "Ti", "Ti", "Ti", "Ti", "Ti", "Ti", "Ti", "Ti", "Ti", "Ti", "Ti", "Ti", "Ti", "Ti", "Ti", "Ti", "Ti", "Ti", "Ti", "Ti", "Ti", "Ti", "Ti", "Ti", "Ti", "Ti", "Ti", "Ti", "Ti", "Ti", "Ti", "Ti", "Ti", "Ti", "Ti", "Ti", "Ti", "Ti", "Ti", "Ti", "Ti", "Ti", "Ti"], "cell": [[9.2738, 0.0, 0.0], [0.0, 10.582654, 0.0], [2.086605, -4.938572, 19.524311]], "positions": [[8.270438, 0.009661, 15.135952], [10.488474, 6.12904, 14.908487], [7.600252, 2.880894, 15.83287], [10.344965, -1.537153, 15.545509], [7.988295, 5.70723, 16.448734], [10.24098, 1.212464, 16.433651], [7.949482, -2.00941, 17.209243], [10.090165, 4.089959, 16.888135], [7.899545, 0.799966, 17.991589], [10.278598, -3.659773, 17.663982], [7.821729, 3.682948, 18.544335], [10.214231, -0.842279, 18.428617], [7.942904, -4.050617, 19.302677], [10.206707, 2.072246, 19.124181], [1.164854, 3.710224, 0.489753], [3.427439, 9.826612, 0.227064], [1.145855, 6.612676, 1.193295], [3.542311, 2.069138, 1.001492], [1.099092, 9.422429, 1.853269], [3.480637, 4.974565, 1.594904], [1.284739, 1.647831, 2.684485], [3.405508, 7.762913, 2.374162], [1.154023, 4.522789, 3.156088], [3.389848, 0.051599, 3.110821], [1.011989, 7.259931, 4.088527], [3.791576, 2.854563, 3.717594], [0.831385, -0.443364, 4.643877], [3.131885, 5.716864, 4.446251], [9.231487, 2.628324, 14.123125], [3.207675, -2.680767, 14.453132], [8.822211, 5.314562, 13.443731], [1.939418, 0.814363, 13.731169], [9.517763, -2.423177, 12.815297], [2.115936, 3.765579, 13.103777], [9.10733, 0.397543, 12.175549], [2.175824, 6.494265, 12.115719], [9.149398, 3.319441, 11.399071], [2.36448, -1.234214, 11.773612], [9.133008, 6.076763, 10.504054], [2.166713, 1.65696, 11.023786], [9.259912, -1.672883, 10.113616], [2.251011, 4.43632, 10.173564], [9.162841, 1.21148, 9.405473], [2.152088, 7.328202, 9.412176], [9.24452, 3.996613, 8.557063], [2.283997, -0.411214, 8.997531], [9.029307, 6.911156, 7.705967], [2.251545, 2.350129, 8.163058], [9.232573, -0.813056, 7.419465], [2.297353, 5.274822, 7.402777], [9.271203, 1.916681, 6.466311], [1.921789, 8.118437, 6.742456], [9.453956, 4.825479, 5.839418], [2.57937, 0.382383, 6.109324], [8.344829, 8.420771, 5.143958], [2.160498, 3.060007, 5.434196], [3.636276, 0.008153, 15.132358], [5.854574, 6.123996, 14.902487], [2.963817, 2.879054, 15.838134], [5.706791, -1.544994, 15.546913], [3.35289, 5.708438, 16.448447], [5.604665, 1.207906, 16.425692], [3.305122, -2.009485, 17.210123], [5.448942, 4.086136, 16.880405], [3.264601, 0.798866, 17.995171], [5.642369, -3.656803, 17.659431], [3.18283, 3.683966, 18.558598], [5.578211, -0.856997, 18.414609], [3.297281, -4.05388, 19.301615], [5.561617, 2.071642, 19.105983], [5.809801, 3.704537, 0.487647], [8.062691, 9.811274, 0.261639], [5.797278, 6.625959, 1.16475], [8.185251, 2.091011, 1.007418], [5.694743, 9.423944, 1.838511], [8.108585, 5.00081, 1.639745], [5.924396, 1.651783, 2.675658], [8.047134, 7.845221, 2.436121], [5.798564, 4.526737, 3.166336], [8.014667, 0.033912, 3.058772], [5.653693, 7.2558, 3.957263], [8.421797, 2.842437, 3.729455], [5.546642, -0.417498, 4.602123], [7.758026, 5.785506, 4.539602], [4.591653, 2.625407, 14.119972], [7.845321, -2.680203, 14.452956], [4.18741, 5.313866, 13.441941], [6.573721, 0.80743, 13.727035], [4.882854, -2.423579, 12.812751], [6.752896, 3.758741, 13.099422], [4.469536, 0.39635, 12.166024], [6.821358, 6.495371, 12.11756], [4.508604, 3.316743, 11.396069], [7.001655, -1.236507, 11.759477], [4.509166, 6.083846, 10.520953], [6.803774, 1.646206, 11.019834], [4.616831, -1.675269, 10.104295], [6.884603, 4.415773, 10.176282], [4.521602, 1.224571, 9.392549], [6.807371, 7.35033, 9.393851], [4.594757, 4.003318, 8.542748], [6.914558, -0.425696, 8.984458], [4.408333, 6.936563, 7.762037], [6.891001, 2.327164, 8.15862], [4.634042, -0.787546, 7.395448], [6.918033, 5.20964, 7.47095], [4.645891, 1.933063, 6.442171], [6.593225, 8.062084, 6.601322], [4.849971, 4.906311, 5.826957], [7.252642, 0.3639, 6.043749], [3.572855, 8.399359, 5.098805], [6.805751, 3.070931, 5.436059]]}, "relaxed_by_dft_angstrom": {"symbols": ["Ti", "Ti", "Ti", "Ti", "Ti", "Ti", "Ti", "Ti", "Ti", "Ti", "Ti", "Ti", "Ti", "Ti", "Ti", "Ti", "Ti", "Ti", "Ti", "Ti", "Ti", "Ti", "Ti", "Ti", "Ti", "Ti", "Ti", "Ti", "Ti", "Ti", "Ti", "Ti", "Ti", "Ti", "Ti", "Ti", "Ti", "Ti", "Ti", "Ti", "Ti", "Ti", "Ti", "Ti", "Ti", "Ti", "Ti", "Ti", "Ti", "Ti", "Ti", "Ti", "Ti", "Ti", "Tc", "Ti", "Ti", "Ti", "Ti", "Ti", "Ti", "Ti", "Ti", "Ti", "Ti", "Ti", "Ti", "Ti", "Ti", "Ti", "Ti", "Ti", "Ti", "Ti", "Ti", "Ti", "Ti", "Ti", "Ti", "Ti", "Ti", "Ti", "Ti", "Ti", "Ti", "Ti", "Ti", "Ti", "Ti", "Ti", "Ti", "Ti", "Ti", "Ti", "Ti", "Ti", "Ti", "Ti", "Ti", "Ti", "Ti", "Ti", "Ti", "Ti", "Ti", "Ti", "Ti", "Ti", "Ti", "Ti", "Ti", "Ti"], "cell": [[9.2738, 0.0, 0.0], [0.0, 10.582654, 0.0], [2.086605, -4.938572, 19.524311]], "positions": [[8.262415, 0.000158, 15.137006], [10.494244, 6.119501, 14.909047], [7.603532, 2.869773, 15.836506], [10.337802, -1.549719, 15.531078], [7.984029, 5.698006, 16.44504], [10.233986, 1.199332, 16.432675], [7.944234, -2.012233, 17.197068], [10.090204, 4.085341, 16.885031], [7.895008, 0.785601, 18.000774], [10.269344, -3.664999, 17.66627], [7.821768, 3.676807, 18.53905], [10.210087, -0.854979, 18.418849], [7.933979, -4.058075, 19.294621], [10.198484, 2.067541, 19.109743], [1.157617, 3.688861, 0.4895], [3.421878, 9.820112, 0.211213], [1.1389, 6.599956, 1.169559], [3.534468, 2.055497, 1.000004], [1.103276, 9.449351, 1.867155], [3.466251, 4.960387, 1.564549], [1.274957, 1.661037, 2.713651], [3.392057, 7.757236, 2.347239], [1.136564, 4.545441, 3.154052], [3.374773, 0.046346, 3.1149], [1.026955, 7.290602, 4.083392], [3.781213, 2.862454, 3.713903], [0.827484, -0.444712, 4.651344], [3.143048, 5.739276, 4.409763], [9.233201, 2.616504, 14.121587], [3.210499, -2.689531, 14.459602], [8.826921, 5.304144, 13.454624], [1.937207, 0.806187, 13.735769], [9.510025, -2.433178, 12.80373], [2.119997, 3.757508, 13.101742], [9.111453, 0.394799, 12.173786], [2.189067, 6.481199, 12.13134], [9.15602, 3.319394, 11.394213], [2.36544, -1.241073, 11.779902], [9.149921, 6.080171, 10.536172], [2.171246, 1.659403, 11.032465], [9.259511, -1.66149, 10.107289], [2.262926, 4.435928, 10.173553], [9.164632, 1.232796, 9.404783], [2.180178, 7.339392, 9.445065], [9.260021, 4.026673, 8.529653], [2.28213, -0.39404, 9.007166], [9.06471, 6.92781, 7.770574], [2.258847, 2.363442, 8.162696], [9.236585, -0.758864, 7.405992], [2.324946, 5.30286, 7.403702], [9.273668, 1.964884, 6.4393], [1.944867, 8.130145, 6.775305], [9.502324, 4.924776, 5.817185], [2.558388, 0.406419, 6.104488], [8.378712, 8.201883, 5.260247], [2.185144, 3.106341, 5.450689], [3.625334, -0.000549, 15.136467], [5.859588, 6.114553, 14.899893], [2.960083, 2.871588, 15.840278], [5.700358, -1.55387, 15.528526], [3.348053, 5.697769, 16.453014], [5.602791, 1.195241, 16.41845], [3.297336, -2.01712, 17.200552], [5.447159, 4.073179, 16.86922], [3.259505, 0.789607, 17.996619], [5.635187, -3.663282, 17.655523], [3.180488, 3.672977, 18.558401], [5.568965, -0.87152, 18.400838], [3.28968, -4.054102, 19.296602], [5.561245, 2.06386, 19.093313], [5.802859, 3.679456, 0.476521], [8.06234, 9.815585, 0.257415], [5.794002, 6.619461, 1.167781], [8.182209, 2.067322, 1.012431], [5.686952, 9.40733, 1.826942], [8.095839, 4.980893, 1.613048], [5.917479, 1.638712, 2.665504], [8.066834, 7.831234, 2.406934], [5.766209, 4.529411, 3.138806], [7.991151, -0.022999, 3.107149], [5.667167, 7.317419, 3.941325], [8.393522, 2.853367, 3.736632], [5.524707, -0.388355, 4.632726], [7.675248, 5.738605, 4.504549], [4.592797, 2.613951, 14.117167], [7.846195, -2.688294, 14.457208], [4.189713, 5.301762, 13.451643], [6.577751, 0.802028, 13.723579], [4.876409, -2.43433, 12.800823], [6.758628, 3.753741, 13.101931], [4.468335, 0.392147, 12.168583], [6.826264, 6.476183, 12.131302], [4.523206, 3.318384, 11.393268], [7.005924, -1.241957, 11.761635], [4.524181, 6.083763, 10.531517], [6.807459, 1.640888, 11.028536], [4.612538, -1.664678, 10.10493], [6.897768, 4.41978, 10.163551], [4.523376, 1.242567, 9.395354], [6.829789, 7.352269, 9.43379], [4.612672, 4.017726, 8.524753], [6.915038, -0.422645, 8.980056], [4.434993, 6.955571, 7.796739], [6.904411, 2.332578, 8.164774], [4.599454, -0.774702, 7.3896], [6.936958, 5.254428, 7.440517], [4.651123, 1.939402, 6.451029], [6.592811, 8.114065, 6.635533], [4.861212, 4.932135, 5.812121], [7.258338, 0.368274, 6.053529], [3.553284, 8.437855, 5.066507], [6.788547, 3.077468, 5.446182]]}}, {"cell": "Σ13(31-40) tilt boundary with one Tc", "site": "interstitial, 8 neighbours at 2.42–2.84 Å and the next at 3.19", "energy_from_the_grain_eV": -0.358, "k_mesh": [4, 3, 2], "energy_eV": -285888.8807536144, "stress_GPa": [[-3.6283, -0.0578, -0.3908], [-0.0578, -1.3311, -0.1344], [-0.3908, -0.1344, -2.2048]], "total_site_moment_bohr_magnetons": 0.0, "start_made_by": "relaxation in the learned potential PET-MAD", "start_angstrom": {"symbols": ["Ti", "Ti", "Ti", "Ti", "Ti", "Ti", "Ti", "Ti", "Ti", "Ti", "Ti", "Ti", "Ti", "Ti", "Ti", "Ti", "Ti", "Ti", "Ti", "Ti", "Ti", "Ti", "Ti", "Ti", "Ti", "Ti", "Ti", "Ti", "Ti", "Ti", "Ti", "Ti", "Ti", "Ti", "Ti", "Ti", "Ti", "Ti", "Ti", "Ti", "Ti", "Ti", "Ti", "Ti", "Ti", "Ti", "Ti", "Ti", "Ti", "Ti", "Ti", "Ti", "Ti", "Ti", "Ti", "Ti", "Ti", "Ti", "Ti", "Ti", "Ti", "Ti", "Ti", "Ti", "Ti", "Ti", "Ti", "Ti", "Ti", "Ti", "Ti", "Ti", "Ti", "Ti", "Ti", "Ti", "Ti", "Ti", "Ti", "Ti", "Ti", "Ti", "Ti", "Ti", "Ti", "Ti", "Ti", "Ti", "Ti", "Ti", "Ti", "Ti", "Ti", "Ti", "Ti", "Ti", "Ti", "Ti", "Ti", "Ti", "Ti", "Ti", "Ti", "Ti", "Ti", "Ti", "Ti", "Ti", "Ti", "Ti", "Ti", "Ti", "Tc"], "cell": [[9.2738, 0.0, 0.0], [0.0, 10.582654, 0.0], [2.086605, -4.938572, 19.524311]], "positions": [[8.213808, 0.011302, 15.083722], [10.371601, 6.479365, 14.935673], [7.784799, 2.919284, 15.734533], [10.323088, -1.371098, 15.542122], [8.058168, 5.678224, 16.42487], [10.16425, 1.374647, 16.395842], [7.953221, -2.066911, 17.149453], [10.26628, 4.126014, 17.384387], [7.929445, 0.793052, 17.933281], [10.285233, -3.612624, 17.731974], [7.86024, 3.627157, 18.578087], [10.208695, -0.839558, 18.38432], [7.971469, -4.107486, 19.261526], [10.277089, 2.038836, 19.155963], [1.16782, 3.62616, 0.453125], [3.50943, 9.808519, 0.305889], [1.193313, 6.526131, 1.209962], [3.562187, 2.043617, 0.973171], [1.137475, 9.372739, 1.960421], [3.489912, 4.914331, 1.540812], [1.287012, 1.596562, 2.662348], [3.450226, 7.724765, 2.33669], [1.150829, 4.460673, 3.119606], [3.406954, 0.023356, 3.136882], [1.043086, 7.21435, 4.042066], [3.790188, 2.828448, 3.685258], [0.901969, -0.442825, 4.646171], [3.128434, 5.687788, 4.378247], [10.270678, 3.8099, 14.84409], [3.147038, -2.610302, 14.440814], [8.81802, 5.41978, 13.306724], [1.755752, 0.945956, 13.729632], [9.458568, -2.361046, 12.80226], [2.173474, 3.691989, 12.644963], [8.993302, 0.322936, 11.999289], [2.063278, 6.50965, 12.138495], [9.102808, 3.334299, 11.260376], [2.291145, -1.20941, 11.773308], [9.079595, 6.097528, 10.474118], [2.11649, 1.644827, 10.911086], [9.196259, -1.711913, 10.061018], [2.218899, 4.427281, 10.032293], [9.110649, 1.232747, 9.289871], [2.114944, 7.33752, 9.395532], [9.195718, 4.017153, 8.454461], [2.22718, -0.41391, 8.975113], [9.00186, 6.905552, 7.743173], [2.229341, 2.360004, 8.093857], [9.202145, -0.826903, 7.385488], [2.269475, 5.281305, 7.314904], [9.256006, 1.908073, 6.399501], [1.869157, 8.104272, 6.726535], [9.438843, 4.861512, 5.792026], [2.547298, 0.36691, 6.107201], [8.159457, 8.364326, 5.091155], [2.154072, 3.041635, 5.391687], [3.609179, 0.039786, 15.149177], [5.810296, 6.098452, 14.906739], [3.169558, 2.736525, 16.239136], [5.65288, -1.571736, 15.54961], [3.313256, 5.640131, 16.463745], [5.627871, 1.216314, 16.365158], [3.293795, -2.095236, 17.195779], [5.582256, 4.114244, 16.882234], [3.282902, 0.673413, 18.000448], [5.654811, -3.715913, 17.649501], [3.32809, 3.68864, 18.75341], [5.596682, -0.901106, 18.370397], [3.314487, -4.11729, 19.311348], [5.593409, 2.011402, 19.05811], [5.820033, 3.660246, 0.425165], [8.099149, 9.793389, 0.40431], [5.814343, 6.560844, 1.145671], [8.186352, 2.055982, 1.01722], [5.758392, 9.366007, 1.930705], [8.121454, 4.921839, 1.578434], [5.917894, 1.595987, 2.644585], [8.087629, 7.730002, 2.390966], [5.781738, 4.475545, 3.110035], [8.029526, 0.020689, 3.168957], [5.674726, 7.222354, 4.015169], [8.419871, 2.8263, 3.703468], [5.532099, -0.437129, 4.648333], [7.757609, 5.682831, 4.39942], [4.446775, 2.647796, 14.106531], [7.757765, -2.669698, 14.410063], [4.049184, 5.329817, 13.498292], [6.387841, 0.704157, 13.681967], [4.790063, -2.428351, 12.79979], [6.714737, 3.729049, 13.116734], [4.358598, 0.42806, 12.137189], [6.720303, 6.446335, 12.101882], [4.529861, 3.301575, 11.322539], [6.882812, -1.301734, 11.698755], [4.40942, 6.061184, 10.586653], [6.765081, 1.656557, 11.017478], [4.536469, -1.658632, 10.100434], [6.835531, 4.466141, 10.113512], [4.494505, 1.224669, 9.344462], [6.707451, 7.316902, 9.403773], [4.575284, 4.032797, 8.485885], [6.873548, -0.419523, 9.007369], [4.365398, 6.895095, 7.756865], [6.847788, 2.363874, 8.144883], [4.563206, -0.827484, 7.409144], [6.906755, 5.278351, 7.32909], [4.622335, 1.911354, 6.41428], [6.494022, 8.100332, 6.731759], [4.800371, 4.862077, 5.795112], [7.172347, 0.373744, 6.132844], [3.529784, 8.370947, 5.073902], [6.785195, 3.048053, 5.410059], [8.758094, 2.239889, 13.543722]]}, "relaxed_by_dft_angstrom": {"symbols": ["Ti", "Ti", "Ti", "Ti", "Ti", "Ti", "Ti", "Ti", "Ti", "Ti", "Ti", "Ti", "Ti", "Ti", "Ti", "Ti", "Ti", "Ti", "Ti", "Ti", "Ti", "Ti", "Ti", "Ti", "Ti", "Ti", "Ti", "Ti", "Ti", "Ti", "Ti", "Ti", "Ti", "Ti", "Ti", "Ti", "Ti", "Ti", "Ti", "Ti", "Ti", "Ti", "Ti", "Ti", "Ti", "Ti", "Ti", "Ti", "Ti", "Ti", "Ti", "Ti", "Ti", "Ti", "Ti", "Ti", "Ti", "Ti", "Ti", "Ti", "Ti", "Ti", "Ti", "Ti", "Ti", "Ti", "Ti", "Ti", "Ti", "Ti", "Ti", "Ti", "Ti", "Ti", "Ti", "Ti", "Ti", "Ti", "Ti", "Ti", "Ti", "Ti", "Ti", "Ti", "Ti", "Ti", "Ti", "Ti", "Ti", "Ti", "Ti", "Ti", "Ti", "Ti", "Ti", "Ti", "Ti", "Ti", "Ti", "Ti", "Ti", "Ti", "Ti", "Ti", "Ti", "Ti", "Ti", "Ti", "Ti", "Ti", "Ti", "Ti", "Tc"], "cell": [[9.2738, 0.0, 0.0], [0.0, 10.582654, 0.0], [2.086605, -4.938572, 19.524311]], "positions": [[8.220019, 0.026828, 15.092549], [10.398205, 6.507623, 14.923449], [7.773001, 2.924431, 15.745137], [10.322244, -1.361391, 15.535946], [8.087986, 5.668757, 16.368377], [10.213388, 1.357094, 16.384691], [7.972555, -2.050984, 17.149431], [10.201003, 4.097112, 17.287011], [7.95184, 0.807813, 17.950995], [10.289192, -3.628815, 17.748565], [7.839072, 3.648369, 18.603262], [10.220104, -0.826824, 18.399411], [7.963259, -4.107303, 19.285983], [10.269692, 2.057194, 19.165352], [1.177115, 3.643519, 0.464113], [3.490895, 9.814375, 0.315406], [1.201857, 6.545935, 1.21646], [3.575651, 2.056529, 0.97709], [1.127071, 9.384989, 1.960704], [3.500012, 4.913085, 1.540556], [1.297723, 1.612804, 2.662589], [3.448558, 7.734662, 2.351414], [1.157886, 4.479713, 3.125248], [3.405902, 0.032855, 3.138024], [1.047056, 7.232004, 4.069725], [3.792538, 2.829497, 3.688662], [0.903543, -0.435263, 4.644452], [3.13874, 5.686756, 4.367374], [10.25677, 3.801166, 14.849482], [3.146406, -2.565173, 14.444163], [8.758414, 5.431748, 13.361808], [1.781083, 0.907452, 13.732507], [9.442047, -2.388659, 12.792424], [2.197799, 3.708483, 12.64214], [9.001693, 0.306448, 12.022006], [2.067574, 6.464595, 12.154849], [9.087866, 3.328706, 11.262611], [2.279504, -1.245652, 11.778755], [9.090756, 6.076196, 10.482702], [2.096164, 1.628287, 10.9275], [9.171236, -1.714439, 10.04388], [2.231202, 4.392549, 10.02007], [9.094813, 1.228299, 9.280038], [2.121708, 7.325993, 9.417806], [9.201943, 4.020952, 8.425441], [2.207667, -0.42224, 8.988725], [9.002494, 6.911451, 7.751944], [2.218643, 2.338293, 8.081598], [9.187905, -0.809636, 7.378908], [2.270268, 5.298046, 7.303034], [9.251348, 1.919138, 6.374692], [1.885924, 8.110303, 6.757572], [9.436227, 4.875711, 5.78932], [2.543224, 0.361528, 6.097534], [8.156742, 8.359137, 5.104322], [2.156981, 3.04435, 5.396473], [3.628566, 0.070199, 15.154288], [5.85247, 6.071001, 14.880473], [3.149625, 2.772509, 16.118778], [5.652897, -1.593252, 15.572539], [3.32916, 5.646787, 16.487], [5.641153, 1.224526, 16.373018], [3.288869, -2.083188, 17.209156], [5.554316, 4.101467, 16.889958], [3.292409, 0.718501, 18.005036], [5.678394, -3.7095, 17.639472], [3.311585, 3.678205, 18.717248], [5.612271, -0.899628, 18.367282], [3.33077, -4.106509, 19.323115], [5.597114, 2.014747, 19.067195], [5.836583, 3.654057, 0.43624], [8.091781, 9.808371, 0.400075], [5.820587, 6.567144, 1.164859], [8.205592, 2.057527, 1.02198], [5.746201, 9.365012, 1.946923], [8.124199, 4.93465, 1.579897], [5.922918, 1.601334, 2.638549], [8.091063, 7.740885, 2.407384], [5.787505, 4.477257, 3.116663], [8.029309, 0.034724, 3.178709], [5.678647, 7.21956, 4.030032], [8.414644, 2.835392, 3.69185], [5.528706, -0.432214, 4.648051], [7.76382, 5.682248, 4.396738], [4.522603, 2.64493, 14.082889], [7.741379, -2.648016, 14.405715], [3.939187, 5.321762, 13.608415], [6.396725, 0.704384, 13.680848], [4.796554, -2.451925, 12.798836], [6.703809, 3.761932, 13.098539], [4.347792, 0.392798, 12.125435], [6.735834, 6.436623, 12.085129], [4.540257, 3.28493, 11.303319], [6.881506, -1.299551, 11.685808], [4.395356, 6.024947, 10.602655], [6.753503, 1.628586, 11.005859], [4.514019, -1.687007, 10.098923], [6.848737, 4.472544, 10.070634], [4.472793, 1.223815, 9.339145], [6.705708, 7.312889, 9.417841], [4.575305, 4.020321, 8.456722], [6.840923, -0.425243, 8.984555], [4.369932, 6.883643, 7.788719], [6.846381, 2.360914, 8.13893], [4.533274, -0.827592, 7.401204], [6.908988, 5.287942, 7.311072], [4.623282, 1.90383, 6.409543], [6.49481, 8.103501, 6.75011], [4.792229, 4.86655, 5.796619], [7.164729, 0.370589, 6.125773], [3.537418, 8.360415, 5.080751], [6.777966, 3.042924, 5.407615], [8.805818, 2.194687, 13.529179]]}}, {"cell": "clean (10-11) twin boundary", "k_mesh": [4, 6, 1], "energy_eV": -210366.14538684112, "stress_GPa": [[1.9174, 0.0083, -0.1148], [0.0083, -0.379, 0.297], [-0.1148, 0.297, -0.4918]], "total_site_moment_bohr_magnetons": 0.0, "start_made_by": "relaxation in the learned potential PET-MAD", "start_angstrom": {"symbols": ["Ti", "Ti", "Ti", "Ti", "Ti", "Ti", "Ti", "Ti", "Ti", "Ti", "Ti", "Ti", "Ti", "Ti", "Ti", "Ti", "Ti", "Ti", "Ti", "Ti", "Ti", "Ti", "Ti", "Ti", "Ti", "Ti", "Ti", "Ti", "Ti", "Ti", "Ti", "Ti", "Ti", "Ti", "Ti", "Ti", "Ti", "Ti", "Ti", "Ti", "Ti", "Ti", "Ti", "Ti", "Ti", "Ti", "Ti", "Ti", "Ti", "Ti", "Ti", "Ti", "Ti", "Ti", "Ti", "Ti", "Ti", "Ti", "Ti", "Ti", "Ti", "Ti", "Ti", "Ti", "Ti", "Ti", "Ti", "Ti", "Ti", "Ti", "Ti", "Ti", "Ti", "Ti", "Ti", "Ti", "Ti", "Ti", "Ti", "Ti", "Ti", "Ti", "Ti", "Ti"], "cell": [[8.8053, -0.0, 0.0], [-1.46755, 5.287906, 0.0], [-0.073378, 0.969449, 31.313173]], "positions": [[3.486124, 5.436102, 23.640529], [3.490704, 1.723911, 25.576501], [2.013436, 4.234139, 25.853377], [0.542851, 2.951038, 27.968863], [3.483304, 5.728514, 27.950425], [2.016021, 4.259084, 30.094539], [0.551189, 1.717879, 30.318815], [3.560421, 4.540173, 1.024664], [2.095589, 1.998968, 1.24894], [0.628306, 0.529538, 3.393053], [3.568759, 3.307015, 3.374616], [2.098174, 2.023913, 5.490102], [3.556006, 4.534141, 5.766978], [0.625486, 0.82195, 7.702949], [2.029194, 2.969499, 23.308551], [0.556047, 1.35005, 21.420337], [3.504996, 4.187497, 21.060325], [2.030999, 2.549173, 19.199311], [2.048123, 5.394744, 18.825165], [3.50841, 3.748591, 16.974285], [2.059592, 1.309107, 16.595718], [2.052018, 4.948945, 14.74776], [0.6032, 2.509461, 14.369194], [2.063487, 0.863308, 12.518314], [2.080611, 3.708879, 12.144168], [0.606614, 2.070555, 10.283154], [3.555563, 4.908002, 9.923141], [2.082416, 3.288553, 8.034928], [6.421224, 5.436102, 23.640529], [6.425804, 1.723911, 25.576501], [4.948536, 4.234139, 25.853377], [3.477951, 2.951038, 27.968863], [6.418404, 5.728514, 27.950425], [4.951121, 4.259084, 30.094539], [3.486289, 1.717879, 30.318815], [6.495521, 4.540173, 1.024664], [5.030689, 1.998968, 1.24894], [3.563406, 0.529538, 3.393053], [6.503859, 3.307015, 3.374616], [5.033274, 2.023913, 5.490102], [6.491106, 4.534141, 5.766978], [3.560586, 0.82195, 7.702949], [4.964294, 2.969499, 23.308551], [3.491147, 1.35005, 21.420337], [6.440096, 4.187497, 21.060325], [4.966099, 2.549173, 19.199311], [4.983223, 5.394744, 18.825165], [6.44351, 3.748591, 16.974285], [4.994692, 1.309107, 16.595718], [4.987118, 4.948945, 14.74776], [3.5383, 2.509461, 14.369194], [4.998587, 0.863308, 12.518314], [5.015711, 3.708879, 12.144168], [3.541714, 2.070555, 10.283154], [6.490663, 4.908002, 9.923141], [5.017516, 3.288553, 8.034928], [0.551024, 5.436102, 23.640529], [0.555604, 1.723911, 25.576501], [-0.921664, 4.234139, 25.853377], [6.413051, 2.951038, 27.968863], [0.548204, 5.728514, 27.950425], [-0.919079, 4.259084, 30.094539], [6.421389, 1.717879, 30.318815], [0.625321, 4.540173, 1.024664], [7.965789, 1.998968, 1.24894], [6.498506, 0.529538, 3.393053], [0.633659, 3.307015, 3.374616], [7.968374, 2.023913, 5.490102], [0.620906, 4.534141, 5.766978], [6.495686, 0.82195, 7.702949], [7.899394, 2.969499, 23.308551], [6.426247, 1.35005, 21.420337], [0.569896, 4.187497, 21.060325], [7.901199, 2.549173, 19.199311], [-0.886977, 5.394744, 18.825165], [0.57331, 3.748591, 16.974285], [7.929792, 1.309107, 16.595718], [-0.883082, 4.948945, 14.74776], [6.4734, 2.509461, 14.369194], [7.933687, 0.863308, 12.518314], [-0.854489, 3.708879, 12.144168], [6.476814, 2.070555, 10.283154], [0.620463, 4.908002, 9.923141], [-0.852684, 3.288553, 8.034928]]}, "relaxed_by_dft_angstrom": {"symbols": ["Ti", "Ti", "Ti", "Ti", "Ti", "Ti", "Ti", "Ti", "Ti", "Ti", "Ti", "Ti", "Ti", "Ti", "Ti", "Ti", "Ti", "Ti", "Ti", "Ti", "Ti", "Ti", "Ti", "Ti", "Ti", "Ti", "Ti", "Ti", "Ti", "Ti", "Ti", "Ti", "Ti", "Ti", "Ti", "Ti", "Ti", "Ti", "Ti", "Ti", "Ti", "Ti", "Ti", "Ti", "Ti", "Ti", "Ti", "Ti", "Ti", "Ti", "Ti", "Ti", "Ti", "Ti", "Ti", "Ti", "Ti", "Ti", "Ti", "Ti", "Ti", "Ti", "Ti", "Ti", "Ti", "Ti", "Ti", "Ti", "Ti", "Ti", "Ti", "Ti", "Ti", "Ti", "Ti", "Ti", "Ti", "Ti", "Ti", "Ti", "Ti", "Ti", "Ti", "Ti"], "cell": [[8.8053, 0.0, 0.0], [-1.46755, 5.287906, 0.0], [-0.073378, 0.969449, 31.313173]], "positions": [[3.495286, 5.414456, 23.63594], [3.494652, 1.707471, 25.536297], [2.023453, 4.215751, 25.852533], [0.554068, 2.956346, 27.962268], [3.489871, 5.748814, 27.931642], [2.02027, 4.261156, 30.074581], [0.552258, 1.728696, 30.354635], [3.559352, 4.529356, 0.988843], [2.09134, 1.996896, 1.268897], [0.621739, 0.509238, 3.411836], [3.557542, 3.301706, 3.381211], [2.088157, 2.042301, 5.490946], [3.552058, 4.550581, 5.807181], [0.616324, 0.843596, 7.707539], [2.031868, 2.946477, 23.2965], [0.565775, 1.336462, 21.414758], [3.506016, 4.17412, 21.056302], [2.039961, 2.541914, 19.194436], [2.046486, 5.387071, 18.822816], [3.515363, 3.746804, 16.9704], [2.055124, 1.305577, 16.597514], [2.056486, 4.952475, 14.745965], [0.596247, 2.511248, 14.373079], [2.065124, 0.870981, 12.520663], [2.071649, 3.716138, 12.149042], [0.605594, 2.083932, 10.287177], [3.545835, 4.92159, 9.92872], [2.079742, 3.311575, 8.046978], [6.430386, 5.414456, 23.63594], [6.429752, 1.707471, 25.536297], [4.958553, 4.215751, 25.852533], [3.489168, 2.956346, 27.962268], [6.424971, 5.748814, 27.931642], [4.95537, 4.261156, 30.074581], [3.487358, 1.728696, 30.354635], [6.494452, 4.529356, 0.988843], [5.02644, 1.996896, 1.268897], [3.556839, 0.509238, 3.411836], [6.492642, 3.301706, 3.381211], [5.023257, 2.042301, 5.490946], [6.487158, 4.550581, 5.807181], [3.551424, 0.843596, 7.707539], [4.966968, 2.946477, 23.2965], [3.500875, 1.336462, 21.414758], [6.441116, 4.17412, 21.056302], [4.975061, 2.541914, 19.194436], [4.981586, 5.387071, 18.822816], [6.450463, 3.746804, 16.9704], [4.990224, 1.305577, 16.597514], [4.991586, 4.952475, 14.745965], [3.531347, 2.511248, 14.373079], [5.000224, 0.870981, 12.520663], [5.006749, 3.716138, 12.149042], [3.540694, 2.083932, 10.287177], [6.480935, 4.92159, 9.92872], [5.014842, 3.311575, 8.046978], [0.560186, 5.414456, 23.63594], [0.559552, 1.707471, 25.536297], [-0.911647, 4.215751, 25.852533], [6.424268, 2.956346, 27.962268], [0.554771, 5.748814, 27.931642], [-0.91483, 4.261156, 30.074581], [6.422458, 1.728696, 30.354635], [0.624252, 4.529356, 0.988843], [7.96154, 1.996896, 1.268897], [6.491939, 0.509238, 3.411836], [0.622442, 3.301706, 3.381211], [7.958357, 2.042301, 5.490946], [0.616958, 4.550581, 5.807181], [6.486524, 0.843596, 7.707539], [7.902068, 2.946477, 23.2965], [6.435975, 1.336462, 21.414758], [0.570916, 4.17412, 21.056302], [7.910161, 2.541914, 19.194436], [-0.888614, 5.387071, 18.822816], [0.580263, 3.746804, 16.9704], [7.925324, 1.305577, 16.597514], [-0.878614, 4.952475, 14.745965], [6.466447, 2.511248, 14.373079], [7.935324, 0.870981, 12.520663], [-0.863451, 3.716138, 12.149042], [6.475794, 2.083932, 10.287177], [0.610735, 4.92159, 9.92872], [-0.855358, 3.311575, 8.046978]]}}, {"cell": "(10-11) twin boundary with one Tc", "site": "in place of one Ti, 0.6 Å from site 2, with like sites only 2.94 Å apart, 8 neighbours at 2.58–2.70 Å and the next at 3.30", "energy_from_the_grain_eV": -0.851, "k_mesh": [4, 6, 1], "energy_eV": -213272.31187802763, "stress_GPa": [[2.0518, -0.2241, -0.1246], [-0.2241, -0.0082, 0.3512], [-0.1246, 0.3512, -0.0855]], "total_site_moment_bohr_magnetons": 0.0, "start_made_by": "relaxation in the learned potential PET-MAD", "start_angstrom": {"symbols": ["Ti", "Ti", "Ti", "Ti", "Ti", "Ti", "Ti", "Ti", "Ti", "Ti", "Ti", "Ti", "Ti", "Ti", "Ti", "Ti", "Ti", "Ti", "Ti", "Ti", "Ti", "Ti", "Ti", "Ti", "Ti", "Ti", "Ti", "Ti", "Ti", "Ti", "Ti", "Ti", "Ti", "Ti", "Ti", "Ti", "Ti", "Ti", "Ti", "Ti", "Ti", "Ti", "Ti", "Ti", "Ti", "Ti", "Ti", "Ti", "Ti", "Ti", "Ti", "Ti", "Ti", "Ti", "Ti", "Ti", "Ti", "Ti", "Ti", "Ti", "Ti", "Ti", "Ti", "Ti", "Ti", "Ti", "Tc", "Ti", "Ti", "Ti", "Ti", "Ti", "Ti", "Ti", "Ti", "Ti", "Ti", "Ti", "Ti", "Ti", "Ti", "Ti", "Ti", "Ti"], "cell": [[8.8053, 0.0, 0.0], [-1.46755, 5.287906, 0.0], [-0.073378, 0.969449, 31.313173]], "positions": [[3.472951, 5.418146, 23.647407], [3.483389, 1.707414, 25.569831], [2.010813, 4.214138, 25.877463], [0.530576, 2.95722, 27.996899], [3.474627, 5.749752, 27.996107], [1.972431, 4.25516, 30.110588], [0.545188, 1.723914, 30.399909], [3.526589, 4.543799, 0.990493], [2.148089, 2.021651, 1.313438], [0.587694, 0.713797, 3.398886], [3.865502, 3.317803, 3.38407], [2.144905, 2.069144, 5.461384], [3.515871, 4.564082, 5.800174], [0.618068, 0.824523, 7.690552], [2.012571, 2.946994, 23.317657], [0.546737, 1.338968, 21.425512], [3.484821, 4.175326, 21.067066], [2.019018, 2.54488, 19.197328], [2.024378, 5.387677, 18.829181], [3.494106, 3.749146, 16.968544], [2.032994, 1.305092, 16.596657], [2.037701, 4.954167, 14.736733], [0.572624, 2.511296, 14.367723], [2.044479, 0.872982, 12.513216], [2.050207, 3.712712, 12.137951], [0.583376, 2.081816, 10.267277], [3.518342, 4.921221, 9.886792], [2.023412, 3.308073, 8.013845], [6.411721, 5.416839, 23.651755], [6.40565, 1.709267, 25.551821], [4.933341, 4.221782, 25.871197], [3.468839, 2.960204, 27.999293], [6.401826, 5.746734, 27.965878], [4.943992, 4.237959, 30.134114], [3.429471, 1.734893, 30.408404], [6.438542, 4.513052, 1.044176], [5.059272, 2.020638, 1.362206], [3.555042, 0.476676, 3.419454], [7.412481, 3.272885, 3.401293], [5.064605, 2.070827, 5.420237], [6.444729, 4.524733, 5.784328], [3.494614, 0.846617, 7.663923], [4.94427, 2.947845, 23.314737], [3.479426, 1.339829, 21.423717], [6.419854, 4.176173, 21.067779], [4.955148, 2.544904, 19.19837], [4.96041, 5.388082, 18.828941], [6.429232, 3.748875, 16.966457], [4.967982, 1.305547, 16.599043], [4.968102, 4.954128, 14.735866], [3.510613, 2.509691, 14.368865], [4.97259, 0.871552, 12.495841], [4.978119, 3.717336, 12.135421], [3.517448, 2.086539, 10.253221], [6.449588, 4.916519, 9.907496], [4.986076, 3.296087, 8.003605], [0.541399, 5.417349, 23.658724], [0.5358, 1.709344, 25.561983], [-0.934054, 4.217275, 25.873869], [6.398434, 2.959221, 27.975671], [0.540014, 5.749864, 27.953433], [-0.922751, 4.271087, 30.092877], [6.416162, 1.719411, 30.352053], [0.528222, 4.48571, 1.168903], [7.929025, 1.967452, 1.203555], [6.553928, 0.495699, 3.433967], [1.258862, 3.289129, 3.397824], [7.946691, 2.001297, 5.565776], [0.509763, 4.521237, 5.633942], [6.468722, 0.839681, 7.704151], [7.883138, 2.947904, 23.314042], [6.41583, 1.340546, 21.424844], [0.55078, 4.175157, 21.071251], [7.889872, 2.544721, 19.198476], [-0.910026, 5.387774, 18.828908], [0.559886, 3.748697, 16.968443], [7.902638, 1.305822, 16.596419], [-0.901135, 4.953012, 14.737986], [6.441114, 2.510395, 14.36283], [7.916274, 0.870197, 12.508005], [-0.886638, 3.71373, 12.137016], [6.449319, 2.080954, 10.27634], [0.591766, 4.918472, 9.925247], [-0.862994, 3.315614, 8.041321]]}, "relaxed_by_dft_angstrom": {"symbols": ["Ti", "Ti", "Ti", "Ti", "Ti", "Ti", "Ti", "Ti", "Ti", "Ti", "Ti", "Ti", "Ti", "Ti", "Ti", "Ti", "Ti", "Ti", "Ti", "Ti", "Ti", "Ti", "Ti", "Ti", "Ti", "Ti", "Ti", "Ti", "Ti", "Ti", "Ti", "Ti", "Ti", "Ti", "Ti", "Ti", "Ti", "Ti", "Ti", "Ti", "Ti", "Ti", "Ti", "Ti", "Ti", "Ti", "Ti", "Ti", "Ti", "Ti", "Ti", "Ti", "Ti", "Ti", "Ti", "Ti", "Ti", "Ti", "Ti", "Ti", "Ti", "Ti", "Ti", "Ti", "Ti", "Ti", "Tc", "Ti", "Ti", "Ti", "Ti", "Ti", "Ti", "Ti", "Ti", "Ti", "Ti", "Ti", "Ti", "Ti", "Ti", "Ti", "Ti", "Ti"], "cell": [[8.8053, 0.0, 0.0], [-1.46755, 5.287906, 0.0], [-0.073378, 0.969449, 31.313173]], "positions": [[3.46946, 5.410262, 23.649156], [3.476965, 1.70437, 25.562147], [2.001369, 4.209808, 25.873547], [0.525154, 2.948155, 27.994015], [3.462418, 5.742907, 27.97945], [1.953207, 4.256933, 30.118097], [0.562904, 1.712819, 30.381243], [3.52542, 4.554319, 0.999476], [2.202163, 2.026891, 1.302108], [0.602933, 0.769516, 3.400076], [3.85413, 3.346265, 3.381419], [2.205218, 2.070134, 5.463144], [3.522451, 4.58479, 5.796677], [0.625712, 0.836657, 7.691084], [2.013117, 2.937536, 23.314098], [0.544555, 1.329397, 21.426071], [3.485318, 4.16619, 21.06832], [2.018295, 2.536307, 19.200062], [2.023999, 5.380687, 18.832339], [3.490151, 3.742618, 16.972172], [2.028517, 1.299764, 16.598903], [2.033685, 4.95224, 14.740334], [0.56634, 2.50979, 14.375608], [2.036832, 0.87414, 12.520307], [2.039051, 3.708481, 12.143672], [0.570099, 2.081286, 10.268757], [3.520581, 4.923536, 9.892365], [2.014416, 3.31083, 8.015368], [6.409437, 5.409639, 23.651799], [6.404628, 1.705786, 25.550582], [4.928805, 4.215794, 25.87215], [3.450548, 2.953951, 27.995802], [6.386929, 5.74698, 27.965976], [4.913145, 4.231623, 30.12559], [3.450768, 1.721925, 30.393954], [6.430162, 4.502562, 1.022278], [5.109605, 2.021041, 1.339005], [3.58318, 0.520024, 3.406267], [7.373425, 3.288298, 3.389044], [5.106812, 2.07729, 5.425968], [6.438682, 4.524115, 5.791145], [3.50944, 0.830226, 7.678531], [4.944256, 2.941586, 23.313968], [3.479953, 1.329502, 21.425524], [6.420686, 4.166401, 21.069408], [4.955206, 2.536529, 19.201663], [4.959421, 5.379361, 18.831083], [6.427208, 3.743403, 16.967407], [4.96382, 1.300791, 16.604976], [4.963166, 4.952634, 14.743793], [3.506696, 2.508144, 14.373676], [4.960095, 0.869506, 12.497131], [4.972834, 3.717132, 12.147973], [3.506387, 2.094406, 10.256961], [6.436527, 4.920048, 9.916831], [4.968661, 3.293157, 8.003999], [0.537742, 5.407165, 23.657882], [0.534448, 1.709691, 25.557376], [-0.943933, 4.216946, 25.880228], [6.38282, 2.957005, 27.976095], [0.532909, 5.740726, 27.952513], [-0.944795, 4.264946, 30.072], [6.42098, 1.719195, 30.346028], [0.516075, 4.509492, 1.163737], [7.980332, 1.953335, 1.18437], [6.580583, 0.530224, 3.414238], [1.26963, 3.301883, 3.390131], [7.980504, 1.996397, 5.58029], [0.50524, 4.533982, 5.638847], [6.488247, 0.848715, 7.720138], [7.882199, 2.940633, 23.316558], [6.414987, 1.330095, 21.427284], [0.550292, 4.165936, 21.070775], [7.888151, 2.535589, 19.200716], [-0.911721, 5.379514, 18.831818], [0.558258, 3.743965, 16.972708], [7.900678, 1.301722, 16.600472], [-0.90896, 4.949662, 14.74036], [6.433284, 2.50615, 14.364216], [7.909584, 0.875526, 12.509348], [-0.890001, 3.716663, 12.137763], [6.435972, 2.090141, 10.284266], [0.59534, 4.921893, 9.937295], [-0.879302, 3.328182, 8.058027]]}}, {"cell": "(10-11) twin boundary with one Tc", "site": "in place of one Ti, 0.4 Å from site 5, with like sites only 2.82 Å apart, 8 neighbours at 2.56–2.87 Å and the next at 3.14", "energy_from_the_grain_eV": -0.445, "k_mesh": [4, 6, 1], "energy_eV": -213271.90646159684, "stress_GPa": [[1.891, -0.4737, -0.9429], [-0.4737, 0.4089, 0.1224], [-0.9429, 0.1224, -0.1121]], "total_site_moment_bohr_magnetons": 0.0, "start_made_by": "relaxation in the learned potential PET-MAD", "start_angstrom": {"symbols": ["Ti", "Ti", "Ti", "Ti", "Ti", "Tc", "Ti", "Ti", "Ti", "Ti", "Ti", "Ti", "Ti", "Ti", "Ti", "Ti", "Ti", "Ti", "Ti", "Ti", "Ti", "Ti", "Ti", "Ti", "Ti", "Ti", "Ti", "Ti", "Ti", "Ti", "Ti", "Ti", "Ti", "Ti", "Ti", "Ti", "Ti", "Ti", "Ti", "Ti", "Ti", "Ti", "Ti", "Ti", "Ti", "Ti", "Ti", "Ti", "Ti", "Ti", "Ti", "Ti", "Ti", "Ti", "Ti", "Ti", "Ti", "Ti", "Ti", "Ti", "Ti", "Ti", "Ti", "Ti", "Ti", "Ti", "Ti", "Ti", "Ti", "Ti", "Ti", "Ti", "Ti", "Ti", "Ti", "Ti", "Ti", "Ti", "Ti", "Ti", "Ti", "Ti", "Ti", "Ti"], "cell": [[8.8053, 0.0, 0.0], [-1.46755, 5.287906, 0.0], [-0.073378, 0.969449, 31.313173]], "positions": [[3.278912, 5.392227, 23.76049], [3.152873, 1.693728, 25.596173], [1.6671, 4.169649, 25.839669], [0.095643, 2.690441, 27.822195], [3.225603, 5.85952, 27.627529], [1.613187, 4.325947, 30.154238], [0.847119, 1.846886, 30.31517], [3.796096, 4.615286, 1.093279], [2.467363, 2.089202, 1.071238], [0.90657, 0.556104, 3.38362], [3.792114, 3.32591, 3.385445], [2.307462, 2.085146, 5.494219], [3.765307, 4.582714, 5.809351], [0.804793, 0.867228, 7.699712], [1.924447, 2.909461, 23.269322], [0.385375, 1.305901, 21.475549], [3.406056, 4.153287, 21.103538], [1.939735, 2.511352, 19.22901], [2.00328, 5.363845, 18.832621], [3.463939, 3.72864, 16.982539], [2.053401, 1.293151, 16.615643], [2.057808, 4.947572, 14.759402], [0.651941, 2.508859, 14.386554], [2.121031, 0.877319, 12.52686], [2.175898, 3.723025, 12.152364], [0.711205, 2.100713, 10.282807], [3.696312, 4.938276, 9.92672], [2.23337, 3.337012, 8.048354], [6.181314, 5.358351, 23.656489], [6.361858, 1.658429, 25.62029], [4.690698, 4.064732, 25.944436], [2.789581, 3.116082, 28.175625], [6.023719, 5.6974, 28.018439], [4.382036, 4.395315, 30.091458], [3.836667, 1.515571, 30.268941], [6.763855, 4.51887, 0.959544], [5.276836, 2.087918, 1.230849], [3.786814, 0.563331, 3.416016], [6.74391, 3.363917, 3.363597], [5.259957, 2.069841, 5.475584], [6.681156, 4.587683, 5.793896], [3.737104, 0.870189, 7.698665], [4.797388, 2.920381, 23.303861], [3.346876, 1.292847, 21.433071], [6.344927, 4.141313, 21.0719], [4.862356, 2.520123, 19.221004], [4.920549, 5.36471, 18.841855], [6.397393, 3.731723, 16.988772], [4.993897, 1.292889, 16.612471], [4.992918, 4.947308, 14.755511], [3.585241, 2.507648, 14.379855], [5.056977, 0.875909, 12.525314], [5.112108, 3.723567, 12.15232], [3.652895, 2.099825, 10.285746], [6.63323, 4.935291, 9.926933], [5.172393, 3.337657, 8.036581], [0.373456, 5.339696, 23.614831], [0.37175, 1.690786, 25.334614], [-1.251716, 4.254573, 26.036416], [5.940723, 2.906977, 28.136523], [0.493335, 5.593165, 28.02574], [-1.123131, 4.274327, 29.986513], [6.716748, 1.746752, 30.556088], [0.833206, 4.547679, 0.915178], [8.294045, 2.041205, 1.218999], [6.741881, 0.566811, 3.354214], [0.896597, 3.341943, 3.339102], [8.180726, 2.079495, 5.455757], [0.815857, 4.587408, 5.769964], [6.677102, 0.872961, 7.707705], [7.700174, 2.924568, 23.34679], [6.279404, 1.296328, 21.449139], [0.446974, 4.145449, 21.042269], [7.799515, 2.512591, 19.207969], [-0.94521, 5.367511, 18.846871], [0.525165, 3.731193, 16.995621], [7.925615, 1.292535, 16.607747], [-0.875532, 4.947367, 14.759049], [6.519576, 2.508264, 14.38268], [7.993672, 0.876722, 12.526187], [-0.757889, 3.722503, 12.156871], [6.58896, 2.099425, 10.287725], [0.757139, 4.940139, 9.929514], [-0.692276, 3.338284, 8.025272]]}, "relaxed_by_dft_angstrom": {"symbols": ["Ti", "Ti", "Ti", "Ti", "Ti", "Tc", "Ti", "Ti", "Ti", "Ti", "Ti", "Ti", "Ti", "Ti", "Ti", "Ti", "Ti", "Ti", "Ti", "Ti", "Ti", "Ti", "Ti", "Ti", "Ti", "Ti", "Ti", "Ti", "Ti", "Ti", "Ti", "Ti", "Ti", "Ti", "Ti", "Ti", "Ti", "Ti", "Ti", "Ti", "Ti", "Ti", "Ti", "Ti", "Ti", "Ti", "Ti", "Ti", "Ti", "Ti", "Ti", "Ti", "Ti", "Ti", "Ti", "Ti", "Ti", "Ti", "Ti", "Ti", "Ti", "Ti", "Ti", "Ti", "Ti", "Ti", "Ti", "Ti", "Ti", "Ti", "Ti", "Ti", "Ti", "Ti", "Ti", "Ti", "Ti", "Ti", "Ti", "Ti", "Ti", "Ti", "Ti", "Ti"], "cell": [[8.8053, 0.0, 0.0], [-1.46755, 5.287906, 0.0], [-0.073378, 0.969449, 31.313173]], "positions": [[3.28305, 5.401301, 23.750631], [3.199593, 1.698725, 25.639493], [1.693531, 4.177935, 25.834038], [0.190501, 2.719991, 27.863645], [3.255054, 5.777091, 27.689562], [1.614981, 4.306849, 30.169169], [0.803862, 1.817573, 30.3082], [3.752532, 4.654859, 1.095502], [2.472016, 2.07947, 1.077462], [0.870353, 0.567378, 3.386643], [3.784698, 3.340394, 3.388308], [2.301355, 2.092806, 5.496142], [3.737144, 4.587067, 5.807542], [0.795385, 0.868677, 7.699345], [1.955257, 2.897861, 23.297172], [0.405534, 1.315653, 21.482769], [3.399506, 4.154372, 21.113957], [1.963402, 2.506155, 19.212825], [2.020621, 5.356107, 18.830198], [3.47145, 3.728492, 16.967038], [2.043006, 1.291855, 16.609371], [2.058028, 4.951948, 14.755232], [0.640006, 2.510752, 14.390791], [2.107467, 0.883559, 12.519928], [2.155074, 3.725345, 12.15196], [0.694439, 2.105214, 10.276969], [3.680266, 4.942995, 9.922779], [2.208496, 3.346064, 8.046912], [6.195633, 5.364645, 23.641648], [6.345064, 1.64129, 25.616626], [4.729489, 4.065436, 25.874253], [2.904854, 3.061262, 28.186081], [6.083366, 5.691261, 27.992097], [4.478751, 4.381203, 30.121826], [3.789505, 1.495294, 30.26037], [6.693901, 4.548076, 0.984423], [5.279038, 2.108199, 1.310484], [3.760337, 0.564765, 3.424032], [6.762991, 3.36501, 3.375468], [5.246267, 2.075215, 5.465375], [6.663405, 4.583861, 5.79986], [3.719399, 0.875017, 7.697572], [4.818993, 2.919439, 23.267205], [3.356097, 1.297243, 21.40981], [6.379087, 4.132763, 21.070708], [4.873241, 2.528411, 19.226235], [4.922318, 5.363694, 18.829285], [6.41047, 3.731866, 16.983889], [4.988254, 1.293419, 16.619647], [4.987691, 4.953628, 14.752431], [3.576324, 2.508731, 14.375748], [5.044407, 0.880658, 12.515051], [5.095711, 3.72799, 12.155986], [3.63577, 2.108803, 10.282804], [6.611309, 4.940054, 9.925118], [5.150706, 3.339999, 8.029861], [0.40836, 5.32506, 23.605996], [0.402233, 1.678279, 25.391379], [-1.213307, 4.20748, 26.006532], [5.978367, 2.91569, 28.08756], [0.478254, 5.598134, 28.018303], [-1.138659, 4.287718, 29.997176], [6.652364, 1.774554, 30.493219], [0.76877, 4.537768, 0.926751], [8.259299, 2.043613, 1.217516], [6.727855, 0.563377, 3.382603], [0.891417, 3.353713, 3.339949], [8.175889, 2.078412, 5.469221], [0.790977, 4.590562, 5.769335], [6.663049, 0.87718, 7.70739], [7.705775, 2.931433, 23.364105], [6.314922, 1.278544, 21.425044], [0.467984, 4.142566, 21.027806], [7.815349, 2.511639, 19.192328], [-0.944648, 5.366675, 18.861885], [0.527652, 3.738797, 16.993264], [7.930031, 1.290366, 16.603046], [-0.877634, 4.948609, 14.744314], [6.502584, 2.509567, 14.381518], [7.983006, 0.883103, 12.520904], [-0.773984, 3.725703, 12.151785], [6.566965, 2.105771, 10.285406], [0.741918, 4.945676, 9.933411], [-0.70931, 3.340174, 8.032758]]}}, {"cell": "(10-11) twin boundary with one Tc", "site": "in place of one Ti, 0.4 Å from site 1, with like sites only 2.94 Å apart, 8 neighbours at 2.59–2.82 Å and the next at 3.20", "energy_from_the_grain_eV": -0.295, "k_mesh": [4, 6, 1], "energy_eV": -213271.7584510188, "stress_GPa": [[2.3198, -0.5134, -1.2858], [-0.5134, 0.3723, 0.1637], [-1.2858, 0.1637, -0.2089]], "total_site_moment_bohr_magnetons": 0.0, "start_made_by": "relaxation in the learned potential PET-MAD", "start_angstrom": {"symbols": ["Ti", "Ti", "Ti", "Ti", "Ti", "Ti", "Ti", "Ti", "Ti", "Ti", "Ti", "Ti", "Ti", "Ti", "Ti", "Ti", "Ti", "Ti", "Ti", "Ti", "Ti", "Ti", "Ti", "Ti", "Ti", "Ti", "Ti", "Ti", "Ti", "Ti", "Ti", "Ti", "Ti", "Ti", "Ti", "Ti", "Ti", "Ti", "Ti", "Ti", "Ti", "Ti", "Ti", "Ti", "Ti", "Ti", "Ti", "Ti", "Ti", "Ti", "Ti", "Ti", "Ti", "Ti", "Ti", "Ti", "Ti", "Ti", "Ti", "Ti", "Tc", "Ti", "Ti", "Ti", "Ti", "Ti", "Ti", "Ti", "Ti", "Ti", "Ti", "Ti", "Ti", "Ti", "Ti", "Ti", "Ti", "Ti", "Ti", "Ti", "Ti", "Ti", "Ti", "Ti"], "cell": [[8.8053, 0.0, 0.0], [-1.46755, 5.287906, 0.0], [-0.073378, 0.969449, 31.313173]], "positions": [[3.255005, 5.272281, 23.725032], [3.266409, 1.769027, 25.345558], [1.354885, 4.320642, 25.937248], [-0.456892, 3.112679, 28.055289], [2.943868, 5.709954, 27.759196], [1.104723, 4.359328, 30.023524], [0.913578, 1.532373, 30.159313], [3.945758, 4.576525, 1.086989], [2.465531, 2.047366, 1.110669], [0.9845, 0.594522, 3.417224], [3.921043, 3.337525, 3.330024], [2.421436, 2.111869, 5.486522], [3.856788, 4.61054, 5.783344], [0.902751, 0.895549, 7.701631], [1.733689, 2.911901, 23.376301], [0.412615, 1.283543, 21.387745], [3.392538, 4.157821, 21.081857], [1.944637, 2.523191, 19.211194], [2.015864, 5.382952, 18.872509], [3.477203, 3.74983, 16.996237], [2.099775, 1.307059, 16.609328], [2.095239, 4.962081, 14.758738], [0.698907, 2.526407, 14.389629], [2.173463, 0.895827, 12.533693], [2.243889, 3.742431, 12.15616], [0.784937, 2.121662, 10.289393], [3.778504, 4.960306, 9.932903], [2.325395, 3.361184, 8.041132], [6.166039, 5.447787, 23.762911], [6.099255, 1.572673, 25.671531], [4.514134, 4.076686, 25.974483], [2.501153, 2.782124, 27.987358], [6.247235, 5.576462, 27.819755], [3.971141, 4.405006, 29.987506], [3.867039, 1.601739, 30.29616], [6.904085, 4.623427, 1.133399], [5.429184, 2.041814, 1.086912], [3.922612, 0.583585, 3.398172], [6.849792, 3.344211, 3.352045], [5.351352, 2.109267, 5.490137], [6.786572, 4.609243, 5.79935], [3.835172, 0.892314, 7.705049], [4.937089, 2.879343, 23.401282], [3.332077, 1.333547, 21.525666], [6.300911, 4.151678, 21.114622], [4.873948, 2.521896, 19.227118], [4.956407, 5.370584, 18.8467], [6.412134, 3.742549, 16.982593], [5.019412, 1.30682, 16.618458], [5.027974, 4.965148, 14.761959], [3.639506, 2.526166, 14.388515], [5.107577, 0.895993, 12.529897], [5.178034, 3.744215, 12.157161], [3.720184, 2.121049, 10.289996], [6.714061, 4.961009, 9.930467], [5.25653, 3.360631, 8.042582], [0.257754, 5.390517, 23.603752], [0.533265, 1.503786, 25.778319], [-1.346346, 3.894788, 25.646597], [5.512814, 2.839448, 28.248108], [0.203891, 5.637523, 27.91823], [-1.899292, 4.304802, 30.180946], [6.880852, 1.5437, 30.336157], [1.003344, 4.602107, 1.080181], [8.386601, 2.047952, 1.128271], [6.848257, 0.59062, 3.399725], [0.983244, 3.354354, 3.332992], [8.282461, 2.111142, 5.487545], [0.920705, 4.610132, 5.791703], [6.769263, 0.89459, 7.707759], [7.757897, 2.919577, 23.161064], [6.241799, 1.293182, 21.443164], [0.511079, 4.14769, 21.044044], [7.788508, 2.533806, 19.238884], [-0.93891, 5.37692, 18.811264], [0.552245, 3.741047, 17.001459], [7.955676, 1.308914, 16.618964], [-0.843441, 4.963968, 14.768295], [6.570786, 2.525851, 14.381604], [8.046057, 0.895517, 12.530797], [-0.689177, 3.744001, 12.159696], [6.655618, 2.121949, 10.293147], [0.842771, 4.960763, 9.93289], [-0.610028, 3.361816, 8.042281]]}, "relaxed_by_dft_angstrom": {"symbols": ["Ti", "Ti", "Ti", "Ti", "Ti", "Ti", "Ti", "Ti", "Ti", "Ti", "Ti", "Ti", "Ti", "Ti", "Ti", "Ti", "Ti", "Ti", "Ti", "Ti", "Ti", "Ti", "Ti", "Ti", "Ti", "Ti", "Ti", "Ti", "Ti", "Ti", "Ti", "Ti", "Ti", "Ti", "Ti", "Ti", "Ti", "Ti", "Ti", "Ti", "Ti", "Ti", "Ti", "Ti", "Ti", "Ti", "Ti", "Ti", "Ti", "Ti", "Ti", "Ti", "Ti", "Ti", "Ti", "Ti", "Ti", "Ti", "Ti", "Ti", "Tc", "Ti", "Ti", "Ti", "Ti", "Ti", "Ti", "Ti", "Ti", "Ti", "Ti", "Ti", "Ti", "Ti", "Ti", "Ti", "Ti", "Ti", "Ti", "Ti", "Ti", "Ti", "Ti", "Ti"], "cell": [[8.8053, 0.0, 0.0], [-1.46755, 5.287906, 0.0], [-0.073378, 0.969449, 31.313173]], "positions": [[3.276648, 5.281644, 23.648833], [3.258183, 1.741889, 25.406452], [1.429868, 4.281846, 25.907201], [-0.439871, 3.075959, 28.092971], [2.965272, 5.639811, 27.806533], [1.154426, 4.36353, 30.019466], [0.899161, 1.531029, 30.160514], [3.921237, 4.617272, 1.135254], [2.480149, 2.076042, 1.112513], [0.962128, 0.604029, 3.426641], [3.913475, 3.339564, 3.356501], [2.414006, 2.096913, 5.485456], [3.833653, 4.607298, 5.791989], [0.891183, 0.889009, 7.701762], [1.760187, 2.936352, 23.371415], [0.441875, 1.269615, 21.367211], [3.415436, 4.158366, 21.035054], [1.954362, 2.527155, 19.184054], [2.005356, 5.381173, 18.878241], [3.483745, 3.757084, 16.993684], [2.108486, 1.299798, 16.600205], [2.096335, 4.960108, 14.738998], [0.682615, 2.524013, 14.382426], [2.164958, 0.898188, 12.524012], [2.229886, 3.740594, 12.149089], [0.764802, 2.124004, 10.282293], [3.762843, 4.958858, 9.930033], [2.301848, 3.360773, 8.03823], [6.165694, 5.454504, 23.7742], [6.091754, 1.595789, 25.700293], [4.505491, 4.125036, 25.921791], [2.528022, 2.770501, 28.00994], [6.214722, 5.540088, 27.83595], [4.011635, 4.380178, 30.030154], [3.89215, 1.598442, 30.288999], [6.886611, 4.662622, 1.175728], [5.430133, 2.074572, 1.102477], [3.901048, 0.597108, 3.413911], [6.848681, 3.338438, 3.36646], [5.346421, 2.095554, 5.487368], [6.762298, 4.609087, 5.80041], [3.820859, 0.886636, 7.702635], [4.930467, 2.882767, 23.382404], [3.33314, 1.349803, 21.513152], [6.304381, 4.157989, 21.131154], [4.905552, 2.507634, 19.199824], [4.987188, 5.362553, 18.844158], [6.423363, 3.741754, 16.960225], [5.013558, 1.30561, 16.603061], [5.031738, 4.963917, 14.750626], [3.628631, 2.523601, 14.391703], [5.094702, 0.899882, 12.518352], [5.157186, 3.743481, 12.15542], [3.703634, 2.122082, 10.279745], [6.695749, 4.958975, 9.925828], [5.235142, 3.358804, 8.036205], [0.252574, 5.415448, 23.592987], [0.525288, 1.5239, 25.798354], [-1.323979, 3.921163, 25.674539], [5.526517, 2.832633, 28.226041], [0.231664, 5.582698, 27.92888], [-1.86923, 4.280769, 30.187138], [6.850311, 1.531018, 30.352847], [0.987889, 4.638149, 1.109483], [8.386554, 2.079366, 1.113016], [6.834128, 0.605309, 3.406461], [0.979141, 3.34801, 3.346309], [8.276865, 2.098624, 5.487541], [0.898036, 4.605923, 5.791114], [6.755513, 0.888942, 7.708889], [7.794885, 2.921234, 23.170991], [6.253854, 1.304225, 21.424867], [0.538188, 4.136326, 21.054686], [7.804074, 2.548592, 19.238423], [-0.928352, 5.375417, 18.794956], [0.568409, 3.73711, 16.982173], [7.949418, 1.306925, 16.625489], [-0.847647, 4.968996, 14.75906], [6.566748, 2.521658, 14.373158], [8.037098, 0.895262, 12.513602], [-0.704503, 3.742534, 12.159461], [6.636827, 2.123742, 10.288167], [0.823331, 4.960431, 9.932425], [-0.631466, 3.360076, 8.037741]]}}, {"cell": "clean Σ7(0001) twist boundary", "k_mesh": [5, 5, 1], "energy_eV": -210364.32520815844, "stress_GPa": [[0.4088, 0.0046, 0.0438], [0.0046, 0.4026, -0.0083], [0.0438, -0.0083, -0.0734]], "total_site_moment_bohr_magnetons": 0.0, "start_made_by": "relaxation in the learned potential PET-MAD", "start_angstrom": {"symbols": ["Ti", "Ti", "Ti", "Ti", "Ti", "Ti", "Ti", "Ti", "Ti", "Ti", "Ti", "Ti", "Ti", "Ti", "Ti", "Ti", "Ti", "Ti", "Ti", "Ti", "Ti", "Ti", "Ti", "Ti", "Ti", "Ti", "Ti", "Ti", "Ti", "Ti", "Ti", "Ti", "Ti", "Ti", "Ti", "Ti", "Ti", "Ti", "Ti", "Ti", "Ti", "Ti", "Ti", "Ti", "Ti", "Ti", "Ti", "Ti", "Ti", "Ti", "Ti", "Ti", "Ti", "Ti", "Ti", "Ti", "Ti", "Ti", "Ti", "Ti", "Ti", "Ti", "Ti", "Ti", "Ti", "Ti", "Ti", "Ti", "Ti", "Ti", "Ti", "Ti", "Ti", "Ti", "Ti", "Ti", "Ti", "Ti", "Ti", "Ti", "Ti", "Ti", "Ti", "Ti"], "cell": [[7.33775, 2.541871, 0.0], [1.46755, 7.625613, 0.0], [-0.807153, 4.109358, 27.962689]], "positions": [[0.026623, 4.550749, 22.176398], [5.825414, 6.242931, 24.492771], [1.443164, 7.153359, 22.154396], [-0.039264, 6.23098, 24.472934], [2.839313, 9.519885, 22.172895], [1.373653, 8.772107, 24.494245], [2.772875, 4.527202, 22.146873], [2.87773, 11.276286, 24.491378], [4.385766, 6.988224, 22.151148], [2.867953, 6.221687, 24.470263], [5.801226, 9.612466, 22.259482], [4.328165, 8.735731, 24.47146], [7.204472, 12.22364, 22.175711], [5.783534, 11.327519, 24.471704], [-0.05712, 4.52746, 26.816563], [8.087363, 9.731562, 1.180415], [1.414667, 7.071048, 26.822029], [0.752149, 2.10999, 1.174958], [2.874695, 9.606024, 26.821847], [2.220345, 4.650887, 1.187647], [4.339095, 12.153985, 26.8162], [3.68633, 7.198532, 1.180938], [4.343913, 7.060491, 26.81604], [3.691148, 2.105037, 1.180778], [5.809898, 9.608135, 26.809331], [5.155548, 4.652999, 1.175131], [7.278094, 12.149033, 26.82202], [6.615577, 7.187975, 1.174949], [2.20483, 8.016091, 3.504207], [8.003621, 9.708273, 5.82058], [2.246709, 2.931503, 3.525274], [0.825771, 2.035382, 5.821267], [3.702078, 5.523291, 3.525518], [2.229017, 4.646557, 5.737496], [5.16229, 8.037336, 3.526715], [3.644477, 7.270799, 5.84583], [5.152513, 2.982736, 3.5056], [5.257368, 9.73182, 5.850105], [6.65659, 5.486916, 3.502733], [5.19093, 4.739137, 5.824083], [8.069507, 8.028043, 3.524044], [6.587079, 7.105664, 5.842582], [1.187914, 5.883676, 19.805427], [6.852117, 8.249996, 17.506863], [4.00826, 4.930708, 19.802612], [2.271343, 4.645324, 17.484077], [0.864103, 8.848567, 19.831449], [6.462654, 11.196822, 17.506618], [3.422934, 7.851151, 19.801925], [1.804136, 7.528878, 17.486944], [6.150036, 6.64869, 19.827175], [4.536603, 6.490963, 17.485551], [3.073543, 10.793614, 19.823926], [-0.062819, 2.831692, 17.508059], [5.809677, 9.610839, 19.71884], [4.107738, 9.386911, 17.505388], [1.18703, 5.976793, 15.156475], [6.843214, 8.282229, 12.840503], [3.912207, 4.888755, 15.156302], [2.230226, 4.648986, 12.827987], [8.110665, 11.428146, 15.162122], [6.428339, 11.178031, 12.840684], [3.492051, 7.798444, 15.161759], [1.814521, 7.558761, 12.834696], [6.215722, 6.700261, 15.162282], [4.538192, 6.460579, 12.835219], [1.601905, 3.080992, 15.156294], [-0.080422, 2.830876, 12.834856], [5.800017, 9.610037, 15.168991], [4.118037, 9.370268, 12.840676], [1.178126, 6.009026, 10.490115], [6.842329, 8.375347, 8.191551], [3.922505, 4.872112, 10.49159], [2.220566, 4.648183, 8.278138], [8.093062, 11.42733, 10.488919], [4.9567, 3.465408, 8.173052], [3.493641, 7.768059, 10.511427], [1.880207, 7.610332, 8.169803], [6.226108, 6.730145, 10.510034], [4.607309, 6.407872, 8.195053], [1.567589, 3.0622, 10.49036], [7.16614, 5.410455, 8.165529], [5.7589, 9.613698, 10.512901], [4.021983, 9.328314, 8.194366]]}, "relaxed_by_dft_angstrom": {"symbols": ["Ti", "Ti", "Ti", "Ti", "Ti", "Ti", "Ti", "Ti", "Ti", "Ti", "Ti", "Ti", "Ti", "Ti", "Ti", "Ti", "Ti", "Ti", "Ti", "Ti", "Ti", "Ti", "Ti", "Ti", "Ti", "Ti", "Ti", "Ti", "Ti", "Ti", "Ti", "Ti", "Ti", "Ti", "Ti", "Ti", "Ti", "Ti", "Ti", "Ti", "Ti", "Ti", "Ti", "Ti", "Ti", "Ti", "Ti", "Ti", "Ti", "Ti", "Ti", "Ti", "Ti", "Ti", "Ti", "Ti", "Ti", "Ti", "Ti", "Ti", "Ti", "Ti", "Ti", "Ti", "Ti", "Ti", "Ti", "Ti", "Ti", "Ti", "Ti", "Ti", "Ti", "Ti", "Ti", "Ti", "Ti", "Ti", "Ti", "Ti", "Ti", "Ti", "Ti", "Ti"], "cell": [[7.33775, 2.541871, 0.0], [1.46755, 7.625613, 0.0], [-0.807153, 4.109358, 27.962689]], "positions": [[0.007538, 4.531087, 22.194856], [5.830472, 6.239214, 24.503041], [1.451933, 7.139139, 22.212168], [-0.025719, 6.205534, 24.46635], [2.840224, 9.545436, 22.193443], [1.378052, 8.770845, 24.504069], [2.784829, 4.533236, 22.210653], [2.882158, 11.272352, 24.502992], [4.376082, 6.989799, 22.211891], [2.869798, 6.218972, 24.490351], [5.806058, 9.609981, 22.290383], [4.308313, 8.737464, 24.465899], [7.233891, 12.211301, 22.194242], [5.804477, 11.345759, 24.466899], [-0.050602, 4.526741, 26.825124], [8.080845, 9.732282, 1.171854], [1.408092, 7.073894, 26.839852], [0.749481, 2.105907, 1.159146], [2.868053, 9.599207, 26.83786], [2.221505, 4.652288, 1.194995], [4.342495, 12.149384, 26.834923], [3.684075, 7.195319, 1.170644], [4.346168, 7.063703, 26.826334], [3.687748, 2.109639, 1.162055], [5.808738, 9.606734, 26.801983], [5.16219, 4.659815, 1.159118], [7.280762, 12.153115, 26.837832], [6.622151, 7.185128, 1.157126], [2.199771, 8.019809, 3.493937], [8.022705, 9.727936, 5.802122], [2.225766, 2.913264, 3.530079], [0.796352, 2.047722, 5.802736], [3.72193, 5.521559, 3.531079], [2.224185, 4.649041, 5.706595], [5.160445, 8.040051, 3.506627], [3.654161, 7.269223, 5.785087], [5.148085, 2.986671, 3.493986], [5.245414, 9.725786, 5.786325], [6.652191, 5.488178, 3.492909], [5.190019, 4.713587, 5.803535], [8.055962, 8.053489, 3.530628], [6.578311, 7.119883, 5.78481], [1.196551, 5.907739, 19.784879], [6.871194, 8.244237, 17.512423], [3.976363, 4.930169, 19.78408], [2.26679, 4.645786, 17.474254], [0.855242, 8.858607, 19.767669], [6.449977, 11.221532, 17.511423], [3.433357, 7.825809, 19.783466], [1.798564, 7.526868, 17.47533], [6.159613, 6.646559, 19.766432], [4.530526, 6.489388, 17.475281], [3.060123, 10.783664, 19.766154], [-0.06554, 2.829856, 17.487971], [5.804268, 9.610326, 19.68794], [4.085717, 9.368309, 17.511972], [1.190667, 5.967999, 15.140462], [6.839576, 8.291023, 12.856516], [3.911244, 4.893536, 15.140491], [2.229669, 4.650717, 12.820639], [8.1058, 11.425136, 15.143399], [6.421177, 11.177827, 12.858508], [3.485732, 7.800195, 15.153199], [1.815423, 7.554941, 12.844989], [6.21482, 6.704081, 15.151989], [4.544511, 6.458828, 12.843779], [1.609066, 3.081195, 15.13847], [-0.075557, 2.833887, 12.853579], [5.800575, 9.608305, 15.176339], [4.118999, 9.365486, 12.856487], [1.159049, 6.014785, 10.484555], [6.833692, 8.351283, 8.212099], [3.944527, 4.890713, 10.485006], [2.225975, 4.648697, 8.309038], [8.095783, 11.429166, 10.509007], [4.970121, 3.475358, 8.230824], [3.499718, 7.769634, 10.521697], [1.87063, 7.612464, 8.230546], [6.23168, 6.732154, 10.521648], [4.596886, 6.433213, 8.213512], [1.580266, 3.03749, 10.485555], [7.175001, 5.400415, 8.229309], [5.763454, 9.613237, 10.522724], [4.05388, 9.328853, 8.212898]]}}, {"cell": "Σ7(0001) twist boundary with one Tc", "site": "in place of one Ti, 0.2 Å from site 2, with like sites only 2.93 Å apart, 12 neighbours at 2.53–3.31 Å and the next at 3.72", "energy_from_the_grain_eV": -0.379, "k_mesh": [5, 5, 1], "energy_eV": -213270.01914700223, "stress_GPa": [[0.7788, -0.307, 0.2504], [-0.307, 0.8238, -0.2023], [0.2504, -0.2023, 0.4224]], "total_site_moment_bohr_magnetons": 0.0, "start_made_by": "relaxation in the learned potential PET-MAD", "start_angstrom": {"symbols": ["Ti", "Ti", "Ti", "Ti", "Ti", "Ti", "Ti", "Ti", "Ti", "Ti", "Ti", "Ti", "Ti", "Ti", "Ti", "Ti", "Ti", "Ti", "Ti", "Ti", "Ti", "Ti", "Ti", "Ti", "Ti", "Ti", "Ti", "Ti", "Ti", "Ti", "Ti", "Ti", "Ti", "Ti", "Ti", "Ti", "Ti", "Ti", "Ti", "Ti", "Ti", "Ti", "Ti", "Ti", "Ti", "Ti", "Ti", "Ti", "Ti", "Ti", "Ti", "Ti", "Ti", "Ti", "Ti", "Ti", "Ti", "Ti", "Ti", "Ti", "Ti", "Ti", "Ti", "Ti", "Ti", "Ti", "Ti", "Ti", "Ti", "Ti", "Ti", "Ti", "Ti", "Ti", "Ti", "Tc", "Ti", "Ti", "Ti", "Ti", "Ti", "Ti", "Ti", "Ti"], "cell": [[7.33775, 2.541871, 0.0], [1.46755, 7.625613, 0.0], [-0.807153, 4.109358, 27.962689]], "positions": [[0.02665, 4.483325, 22.176902], [5.869183, 6.202882, 24.507019], [1.501342, 7.121797, 22.193397], [0.031035, 6.159548, 24.46868], [2.885024, 9.522162, 22.212698], [1.422667, 8.729364, 24.511312], [2.823775, 4.488974, 22.26304], [2.918833, 11.23287, 24.528053], [4.394881, 6.972393, 22.19489], [2.915797, 6.185107, 24.502952], [5.853082, 9.568689, 22.297184], [4.361108, 8.700616, 24.485708], [7.249707, 12.18563, 22.221812], [5.851378, 11.296566, 24.486196], [0.016727, 4.47046, 26.838111], [8.16012, 9.667415, 1.175981], [1.472319, 7.017862, 26.848582], [0.837813, 2.04069, 1.182578], [2.940368, 9.542293, 26.859059], [2.32727, 4.59037, 1.215602], [4.410502, 12.092596, 26.858385], [3.775906, 7.115287, 1.206607], [4.409499, 7.007352, 26.843129], [3.772299, 2.035539, 1.187615], [5.878319, 9.544003, 26.820025], [5.248772, 4.586988, 1.206061], [7.350512, 12.097914, 26.854499], [6.708564, 7.10747, 1.173988], [2.32044, 7.917815, 3.500358], [8.154033, 9.571927, 5.711498], [2.327701, 2.838765, 3.536268], [0.964451, 1.962328, 5.811664], [3.868012, 5.438366, 3.604497], [2.338096, 4.566385, 5.738099], [5.25044, 7.988964, 3.545392], [3.80593, 7.193721, 5.858235], [5.241907, 2.898154, 3.532589], [5.375405, 9.699013, 5.900395], [6.734711, 5.377222, 3.513832], [5.393574, 4.505404, 6.033438], [8.181043, 7.942742, 3.515887], [6.692421, 7.031702, 5.727625], [1.111023, 5.975982, 19.754165], [6.780217, 8.344354, 17.496248], [3.906945, 5.018393, 19.800696], [2.177805, 4.72816, 17.481448], [0.805151, 8.9327, 19.758213], [6.366565, 11.316173, 17.51242], [3.379913, 7.883677, 19.787645], [1.716341, 7.616967, 17.463301], [6.110151, 6.74693, 19.727465], [4.443898, 6.573623, 17.464172], [2.995302, 10.851845, 19.80404], [-0.1464, 2.913455, 17.482261], [5.728836, 9.699897, 19.685551], [4.001582, 9.45636, 17.507222], [1.091767, 6.086626, 15.11884], [6.719906, 8.420271, 12.824555], [3.80692, 4.991329, 15.152745], [2.074868, 4.768455, 12.832956], [8.001292, 11.528021, 15.121246], [6.315192, 11.269124, 12.838684], [3.378643, 7.913667, 15.140655], [1.706472, 7.673227, 12.786742], [6.128358, 6.810605, 15.133167], [4.42982, 6.583566, 12.87419], [1.507304, 3.179443, 15.13789], [-0.201151, 2.92396, 12.831903], [5.693346, 9.707711, 15.15119], [4.033328, 9.473252, 12.828174], [1.050826, 6.083751, 10.434562], [6.812346, 8.26689, 8.151229], [3.808678, 5.015979, 10.63527], [2.417336, 4.449829, 8.359975], [7.907609, 11.598166, 10.389746], [4.995921, 3.323974, 8.252302], [3.390026, 7.85652, 10.513845], [1.770509, 7.620814, 8.153427], [6.112734, 6.855115, 10.523667], [4.629021, 6.214707, 8.319095], [1.466366, 3.114063, 10.516405], [7.303377, 5.44903, 8.203268], [5.665215, 9.826623, 10.350807], [4.0079, 9.182719, 8.203732]]}, "relaxed_by_dft_angstrom": {"symbols": ["Ti", "Ti", "Ti", "Ti", "Ti", "Ti", "Ti", "Ti", "Ti", "Ti", "Ti", "Ti", "Ti", "Ti", "Ti", "Ti", "Ti", "Ti", "Ti", "Ti", "Ti", "Ti", "Ti", "Ti", "Ti", "Ti", "Ti", "Ti", "Ti", "Ti", "Ti", "Ti", "Ti", "Ti", "Ti", "Ti", "Ti", "Ti", "Ti", "Ti", "Ti", "Ti", "Ti", "Ti", "Ti", "Ti", "Ti", "Ti", "Ti", "Ti", "Ti", "Ti", "Ti", "Ti", "Ti", "Ti", "Ti", "Ti", "Ti", "Ti", "Ti", "Ti", "Ti", "Ti", "Ti", "Ti", "Ti", "Ti", "Ti", "Ti", "Ti", "Ti", "Ti", "Ti", "Ti", "Tc", "Ti", "Ti", "Ti", "Ti", "Ti", "Ti", "Ti", "Ti"], "cell": [[7.33775, 2.541871, 0.0], [1.46755, 7.625613, 0.0], [-0.807153, 4.109358, 27.962689]], "positions": [[0.048084, 4.484428, 22.172853], [5.888253, 6.192031, 24.502533], [1.514551, 7.105654, 22.213555], [0.038612, 6.155865, 24.47657], [2.911107, 9.516307, 22.227282], [1.441275, 8.720679, 24.510566], [2.84918, 4.490326, 22.253579], [2.936151, 11.232731, 24.529547], [4.414972, 6.970565, 22.20487], [2.933316, 6.185615, 24.500086], [5.870744, 9.561278, 22.295385], [4.382925, 8.694457, 24.48912], [7.283977, 12.17005, 22.210427], [5.867032, 11.290479, 24.477718], [0.018331, 4.467439, 26.843305], [8.159156, 9.666407, 1.183681], [1.480323, 7.014497, 26.857227], [0.835114, 2.047328, 1.185355], [2.948995, 9.544039, 26.864141], [2.323862, 4.591419, 1.211106], [4.415671, 12.094761, 26.861089], [3.77826, 7.120534, 1.201129], [4.419075, 7.007905, 26.851218], [3.772303, 2.040384, 1.193113], [5.884341, 9.546861, 26.827377], [5.245717, 4.584646, 1.203952], [7.353425, 12.098143, 26.853908], [6.704859, 7.107465, 1.17885], [2.320471, 7.936779, 3.499943], [8.148593, 9.597857, 5.747247], [2.328397, 2.85688, 3.543675], [0.9442, 1.969157, 5.811692], [3.847597, 5.443058, 3.60206], [2.348694, 4.551177, 5.761293], [5.256587, 8.005267, 3.551013], [3.785655, 7.202223, 5.82146], [5.236348, 2.921302, 3.553314], [5.372505, 9.670203, 5.905029], [6.723253, 5.387958, 3.522929], [5.322701, 4.567451, 6.024188], [8.182102, 7.942869, 3.530507], [6.70365, 7.041941, 5.767468], [1.098824, 5.977273, 19.762601], [6.781301, 8.337378, 17.492093], [3.895583, 5.003517, 19.791485], [2.174574, 4.711978, 17.484952], [0.780354, 8.931378, 19.736207], [6.366308, 11.293956, 17.505155], [3.371989, 7.87985, 19.796227], [1.726889, 7.605036, 17.466664], [6.104191, 6.73837, 19.739192], [4.446098, 6.559223, 17.464933], [2.983689, 10.846882, 19.801423], [-0.133445, 2.903406, 17.484038], [5.721327, 9.689565, 19.690377], [4.010318, 9.44531, 17.507069], [1.10955, 6.059193, 15.126391], [6.752003, 8.381829, 12.825133], [3.82301, 4.966675, 15.149204], [2.120018, 4.744275, 12.826188], [8.014346, 11.500861, 15.128348], [6.339126, 11.255883, 12.805384], [3.394944, 7.892642, 15.138825], [1.725459, 7.651794, 12.79659], [6.13843, 6.788308, 15.13668], [4.45027, 6.551049, 12.859986], [1.52128, 3.152456, 15.133194], [-0.188573, 2.907329, 12.827224], [5.705575, 9.687557, 15.143567], [4.048989, 9.450707, 12.819427], [1.06791, 6.092986, 10.449864], [6.803407, 8.315605, 8.136968], [3.851866, 4.992398, 10.583633], [2.217302, 4.61623, 8.328296], [7.96249, 11.547239, 10.445128], [4.887124, 3.318007, 8.179238], [3.388392, 7.838835, 10.483662], [1.781394, 7.615557, 8.165528], [6.114395, 6.852809, 10.519469], [4.58013, 6.347262, 8.26249], [1.453287, 3.144683, 10.525762], [7.189207, 5.443103, 8.186773], [5.702097, 9.773294, 10.403821], [3.941081, 9.336518, 8.224408]]}}, {"cell": "Σ7(0001) twist boundary with one Tc", "site": "in place of one Ti, 0.4 Å from site 3, with like sites only 2.95 Å apart, 11 neighbours at 2.52–3.17 Å and the next at 3.42", "energy_from_the_grain_eV": -0.322, "k_mesh": [5, 5, 1], "energy_eV": -213269.96377374014, "stress_GPa": [[0.5546, -0.3208, -0.0309], [-0.3208, 1.0346, -0.2744], [-0.0309, -0.2744, 0.3553]], "total_site_moment_bohr_magnetons": 0.0, "start_made_by": "relaxation in the learned potential PET-MAD", "start_angstrom": {"symbols": ["Ti", "Ti", "Ti", "Ti", "Ti", "Ti", "Ti", "Ti", "Ti", "Ti", "Ti", "Ti", "Ti", "Ti", "Ti", "Ti", "Ti", "Ti", "Ti", "Ti", "Ti", "Ti", "Ti", "Ti", "Ti", "Ti", "Ti", "Ti", "Ti", "Ti", "Ti", "Ti", "Ti", "Ti", "Ti", "Ti", "Ti", "Ti", "Ti", "Ti", "Ti", "Ti", "Ti", "Ti", "Ti", "Ti", "Ti", "Ti", "Ti", "Ti", "Ti", "Ti", "Ti", "Ti", "Ti", "Ti", "Ti", "Ti", "Ti", "Ti", "Ti", "Ti", "Ti", "Ti", "Ti", "Ti", "Ti", "Ti", "Ti", "Ti", "Ti", "Tc", "Ti", "Ti", "Ti", "Ti", "Ti", "Ti", "Ti", "Ti", "Ti", "Ti", "Ti", "Ti"], "cell": [[7.33775, 2.541871, 0.0], [1.46755, 7.625613, 0.0], [-0.807153, 4.109358, 27.962689]], "positions": [[-0.022274, 4.539663, 22.200431], [5.791029, 6.244214, 24.51097], [1.42094, 7.149135, 22.227445], [-0.063998, 6.20903, 24.476277], [2.806613, 9.558012, 22.191165], [1.340838, 8.776741, 24.51777], [2.76149, 4.539195, 22.221715], [2.843785, 11.278149, 24.515085], [4.346185, 6.990854, 22.201789], [2.833937, 6.223007, 24.502142], [5.772726, 9.614269, 22.297054], [4.268476, 8.740347, 24.474979], [7.19874, 12.216074, 22.208287], [5.766027, 11.344975, 24.483318], [-0.092254, 4.519653, 26.841392], [8.033456, 9.714291, 1.193995], [1.366226, 7.06507, 26.855269], [0.689497, 2.090891, 1.176652], [2.827547, 9.595973, 26.849498], [2.170748, 4.644224, 1.205812], [4.302349, 12.144323, 26.85486], [3.638544, 7.186592, 1.194154], [4.303623, 7.062971, 26.839597], [3.646932, 2.098154, 1.178639], [5.767298, 9.602136, 26.821995], [5.120054, 4.649507, 1.182514], [7.234657, 12.147039, 26.851845], [6.57509, 7.170351, 1.202137], [2.141498, 7.986622, 3.514441], [8.00078, 9.664478, 5.897595], [2.16822, 2.886454, 3.528774], [0.750717, 1.991884, 5.769036], [3.673374, 5.466326, 3.536848], [2.09347, 4.621457, 5.698026], [5.110382, 8.026657, 3.544315], [3.633034, 7.150682, 5.778111], [5.125873, 2.965364, 3.525274], [5.140125, 9.79241, 5.741551], [6.596046, 5.499002, 3.556761], [5.143684, 4.640232, 5.850312], [7.990521, 8.039285, 3.551762], [6.444917, 7.166586, 6.009619], [1.192559, 5.946552, 19.781831], [6.86963, 8.290361, 17.508404], [3.965369, 4.974082, 19.790638], [2.262911, 4.696063, 17.468597], [0.856259, 8.90186, 19.778744], [6.448835, 11.273789, 17.510474], [3.430298, 7.872977, 19.773735], [1.792796, 7.57423, 17.470874], [6.155593, 6.687256, 19.754754], [4.527225, 6.540148, 17.46831], [3.061195, 10.816063, 19.761699], [-0.066871, 2.874158, 17.483961], [5.804691, 9.653942, 19.686778], [4.085638, 9.418842, 17.503548], [1.195204, 6.026239, 15.11361], [6.864156, 8.33453, 12.831901], [3.908841, 4.955679, 15.134272], [2.245071, 4.723755, 12.774355], [8.121888, 11.48375, 15.133424], [6.430203, 11.245858, 12.880941], [3.485151, 7.856375, 15.143978], [1.816096, 7.585039, 12.818251], [6.219476, 6.75504, 15.136076], [4.588261, 6.508835, 12.825858], [1.618998, 3.152674, 15.121302], [-0.053741, 2.904806, 12.835031], [5.805592, 9.658219, 15.182851], [4.109936, 9.426432, 12.857661], [1.102956, 6.088457, 10.3081], [7.201739, 8.109631, 8.20273], [3.991856, 4.922705, 10.499231], [2.453046, 4.472734, 8.248725], [8.139017, 11.519787, 10.528463], [5.241583, 3.212301, 8.30968], [3.523758, 7.783347, 10.551397], [2.122389, 7.586538, 8.205523], [6.245116, 6.854091, 10.407987], [4.660995, 6.215869, 8.192101], [1.649385, 3.044637, 10.443971], [7.378675, 5.350372, 8.244916], [5.804407, 9.66156, 10.626111], [4.545706, 8.972807, 8.274979]]}, "relaxed_by_dft_angstrom": {"symbols": ["Ti", "Ti", "Ti", "Ti", "Ti", "Ti", "Ti", "Ti", "Ti", "Ti", "Ti", "Ti", "Ti", "Ti", "Ti", "Ti", "Ti", "Ti", "Ti", "Ti", "Ti", "Ti", "Ti", "Ti", "Ti", "Ti", "Ti", "Ti", "Ti", "Ti", "Ti", "Ti", "Ti", "Ti", "Ti", "Ti", "Ti", "Ti", "Ti", "Ti", "Ti", "Ti", "Ti", "Ti", "Ti", "Ti", "Ti", "Ti", "Ti", "Ti", "Ti", "Ti", "Ti", "Ti", "Ti", "Ti", "Ti", "Ti", "Ti", "Ti", "Ti", "Ti", "Ti", "Ti", "Ti", "Ti", "Ti", "Ti", "Ti", "Ti", "Ti", "Tc", "Ti", "Ti", "Ti", "Ti", "Ti", "Ti", "Ti", "Ti", "Ti", "Ti", "Ti", "Ti"], "cell": [[7.33775, 2.541871, 0.0], [1.46755, 7.625613, 0.0], [-0.807153, 4.109358, 27.962689]], "positions": [[-0.026949, 4.513071, 22.201975], [5.787556, 6.215889, 24.506072], [1.41636, 7.119346, 22.234441], [-0.066525, 6.181876, 24.478202], [2.803457, 9.535927, 22.189044], [1.342913, 8.747034, 24.518193], [2.76093, 4.514331, 22.21977], [2.8412, 11.249394, 24.512066], [4.338095, 6.967179, 22.209834], [2.835443, 6.192265, 24.498177], [5.766785, 9.58521, 22.297984], [4.266596, 8.713955, 24.478935], [7.193211, 12.18493, 22.210765], [5.762648, 11.313583, 24.482917], [-0.097154, 4.486575, 26.8415], [8.032389, 9.673335, 1.187091], [1.364254, 7.030539, 26.85571], [0.688155, 2.058335, 1.184651], [2.826519, 9.567343, 26.85543], [2.165222, 4.596547, 1.198336], [4.298949, 12.112069, 26.857701], [3.635055, 7.158791, 1.193439], [4.301266, 7.031589, 26.84339], [3.648082, 2.065191, 1.184884], [5.765835, 9.572395, 26.828069], [5.127116, 4.60647, 1.181365], [7.230578, 12.115109, 26.851263], [6.572117, 7.135084, 1.199463], [2.121656, 7.958911, 3.508462], [7.984139, 9.613201, 5.876535], [2.172941, 2.827175, 3.542], [0.720188, 1.957835, 5.833532], [3.664451, 5.421546, 3.514896], [2.157503, 4.552103, 5.699094], [5.140341, 7.991175, 3.549069], [3.611557, 7.125667, 5.731501], [5.112845, 2.927838, 3.540249], [5.16137, 9.671271, 5.799725], [6.591945, 5.465912, 3.558187], [5.134452, 4.656479, 5.834259], [8.015135, 7.993739, 3.545018], [6.538675, 7.111086, 5.975279], [1.209232, 5.942114, 19.785714], [6.887904, 8.285831, 17.508651], [3.981627, 4.964099, 19.793803], [2.281316, 4.690136, 17.470249], [0.871398, 8.894346, 19.779879], [6.467541, 11.261813, 17.50871], [3.452347, 7.867533, 19.775775], [1.812798, 7.570554, 17.477105], [6.173515, 6.680637, 19.754557], [4.547945, 6.530962, 17.470667], [3.074578, 10.807635, 19.764857], [-0.047059, 2.865397, 17.490769], [5.822083, 9.647729, 19.692277], [4.110577, 9.413426, 17.506308], [1.218017, 6.020469, 15.126074], [6.879971, 8.358038, 12.815266], [3.929574, 4.943699, 15.133869], [2.266168, 4.742395, 12.781089], [8.128954, 11.47944, 15.134329], [6.445855, 11.252349, 12.84508], [3.500144, 7.856239, 15.149808], [1.828247, 7.606237, 12.821701], [6.240305, 6.758881, 15.149472], [4.582848, 6.521338, 12.840418], [1.637626, 3.144168, 15.126299], [-0.046289, 2.903779, 12.849198], [5.827344, 9.657285, 15.17246], [4.141091, 9.428117, 12.854787], [1.132209, 6.120407, 10.371772], [7.150891, 8.203012, 8.163541], [4.011625, 4.978966, 10.44964], [2.43212, 4.65331, 8.250627], [8.153019, 11.533137, 10.503684], [5.186182, 3.307584, 8.224852], [3.505855, 7.824525, 10.546351], [2.052198, 7.683977, 8.157378], [6.229928, 6.859107, 10.527864], [4.709862, 6.486106, 8.17887], [1.630407, 3.15908, 10.477046], [7.34853, 5.493366, 8.256967], [5.799917, 9.701317, 10.575442], [4.187113, 9.328825, 8.283308]]}}, {"cell": "Σ7(0001) twist boundary with one Tc", "site": "in place of one Ti, 0.5 Å from site 4, with like sites only 3.00 Å apart, 6 neighbours at 2.56–2.69 Å and the next at 2.99", "energy_from_the_grain_eV": -0.143, "k_mesh": [5, 5, 1], "energy_eV": -213269.78429792504, "stress_GPa": [[0.5502, -0.7343, 0.0331], [-0.7343, 0.8658, 0.091], [0.0331, 0.091, 0.3449]], "total_site_moment_bohr_magnetons": 0.0, "start_made_by": "relaxation in the learned potential PET-MAD", "start_angstrom": {"symbols": ["Ti", "Ti", "Ti", "Ti", "Ti", "Ti", "Ti", "Ti", "Ti", "Ti", "Ti", "Ti", "Ti", "Ti", "Ti", "Ti", "Ti", "Ti", "Ti", "Ti", "Ti", "Ti", "Ti", "Ti", "Ti", "Ti", "Ti", "Ti", "Ti", "Ti", "Ti", "Ti", "Ti", "Ti", "Ti", "Ti", "Ti", "Ti", "Ti", "Ti", "Ti", "Ti", "Ti", "Ti", "Ti", "Ti", "Ti", "Ti", "Ti", "Ti", "Ti", "Ti", "Ti", "Ti", "Ti", "Ti", "Ti", "Ti", "Ti", "Ti", "Ti", "Ti", "Ti", "Ti", "Ti", "Ti", "Ti", "Ti", "Ti", "Ti", "Ti", "Ti", "Tc", "Ti", "Ti", "Ti", "Ti", "Ti", "Ti", "Ti", "Ti", "Ti", "Ti", "Ti"], "cell": [[7.33775, 2.541871, 0.0], [1.46755, 7.625613, 0.0], [-0.807153, 4.109358, 27.962689]], "positions": [[0.021504, 4.537123, 22.203042], [5.850071, 6.247447, 24.512284], [1.467818, 7.129246, 22.209262], [-0.012523, 6.219491, 24.474794], [2.858363, 9.538428, 22.192091], [1.395672, 8.781007, 24.506964], [2.796573, 4.535864, 22.193298], [2.90302, 11.282983, 24.503919], [4.40027, 6.989223, 22.223615], [2.885459, 6.227979, 24.495558], [5.824291, 9.619089, 22.292058], [4.326314, 8.748793, 24.471581], [7.262064, 12.211491, 22.182617], [5.822064, 11.362372, 24.468943], [-0.027205, 4.547924, 26.837511], [8.108981, 9.767902, 1.191941], [1.427641, 7.095049, 26.851483], [0.767851, 2.132434, 1.174232], [2.884772, 9.6195, 26.847108], [2.239088, 4.689333, 1.211379], [4.362792, 12.167707, 26.843628], [3.707019, 7.223205, 1.193483], [4.366863, 7.084556, 26.835875], [3.708714, 2.140196, 1.17031], [5.827481, 9.628631, 26.813128], [5.175728, 4.695129, 1.175378], [7.298887, 12.173277, 26.847525], [6.648927, 7.223024, 1.175737], [2.239257, 8.054177, 3.535346], [8.067393, 9.796829, 5.873019], [2.240977, 2.985217, 3.542501], [0.838922, 2.093453, 5.799516], [3.732943, 5.55191, 3.570381], [2.237833, 4.700516, 5.782211], [5.170655, 8.059879, 3.527245], [3.696348, 7.301829, 5.889483], [5.195293, 3.018686, 3.488291], [5.231336, 9.799238, 5.724767], [6.672017, 5.533467, 3.5039], [5.20333, 4.760918, 5.814192], [8.076632, 8.103412, 3.576141], [6.598993, 7.194747, 5.796435], [1.225853, 5.859396, 19.779869], [6.901434, 8.170749, 17.505891], [4.004353, 4.870807, 19.763076], [2.283603, 4.587245, 17.440015], [0.869427, 8.804163, 19.749098], [6.468593, 11.161708, 17.509792], [3.448406, 7.771523, 19.775926], [1.815822, 7.453456, 17.449406], [6.184877, 6.582397, 19.775559], [4.551832, 6.433758, 17.460222], [3.08909, 10.732963, 19.744535], [-0.048441, 2.766704, 17.480122], [5.826183, 9.543624, 19.681498], [4.091936, 9.301983, 17.502152], [1.201524, 5.898325, 15.083921], [6.786872, 8.267214, 12.861734], [3.910979, 4.833546, 15.107538], [2.276471, 4.54466, 12.643555], [8.149842, 11.356698, 15.125331], [6.430324, 11.091857, 12.953518], [3.503816, 7.714808, 15.126592], [1.839875, 7.548926, 12.786001], [6.20545, 6.647461, 15.134033], [4.57763, 6.274174, 12.71925], [1.634306, 3.039032, 15.122972], [-0.058034, 2.801937, 12.881133], [5.824551, 9.533439, 15.198009], [4.144645, 9.286717, 12.885643], [1.009242, 6.171532, 10.510503], [6.772701, 8.338217, 8.281077], [3.606337, 5.228353, 10.508469], [2.255878, 4.523022, 8.484151], [7.671187, 11.755705, 10.495144], [5.038443, 3.390747, 8.086639], [3.54464, 7.862522, 10.546195], [1.906209, 7.560023, 8.373664], [6.283214, 6.896324, 10.53566], [4.600405, 6.23292, 8.417213], [1.36818, 2.896333, 10.491021], [7.170012, 5.372413, 8.194206], [5.518876, 10.014743, 10.492273], [4.075923, 9.249784, 8.170179]]}, "relaxed_by_dft_angstrom": {"symbols": ["Ti", "Ti", "Ti", "Ti", "Ti", "Ti", "Ti", "Ti", "Ti", "Ti", "Ti", "Ti", "Ti", "Ti", "Ti", "Ti", "Ti", "Ti", "Ti", "Ti", "Ti", "Ti", "Ti", "Ti", "Ti", "Ti", "Ti", "Ti", "Ti", "Ti", "Ti", "Ti", "Ti", "Ti", "Ti", "Ti", "Ti", "Ti", "Ti", "Ti", "Ti", "Ti", "Ti", "Ti", "Ti", "Ti", "Ti", "Ti", "Ti", "Ti", "Ti", "Ti", "Ti", "Ti", "Ti", "Ti", "Ti", "Ti", "Ti", "Ti", "Ti", "Ti", "Ti", "Ti", "Ti", "Ti", "Ti", "Ti", "Ti", "Ti", "Ti", "Ti", "Tc", "Ti", "Ti", "Ti", "Ti", "Ti", "Ti", "Ti", "Ti", "Ti", "Ti", "Ti"], "cell": [[7.33775, 2.541871, 0.0], [1.46755, 7.625613, 0.0], [-0.807153, 4.109358, 27.962689]], "positions": [[0.024625, 4.54441, 22.201675], [5.853988, 6.25228, 24.513008], [1.472192, 7.143617, 22.205204], [-0.008807, 6.223286, 24.474407], [2.86385, 9.553461, 22.197605], [1.399109, 8.783607, 24.505105], [2.80074, 4.546713, 22.207866], [2.904855, 11.289133, 24.506189], [4.396612, 7.002461, 22.226813], [2.88675, 6.232135, 24.489513], [5.827852, 9.624321, 22.287922], [4.332818, 8.755016, 24.470683], [7.261434, 12.221069, 22.184274], [5.825654, 11.361944, 24.468677], [-0.028075, 4.549693, 26.839512], [8.10666, 9.764522, 1.193625], [1.425972, 7.09604, 26.848063], [0.762799, 2.128657, 1.175404], [2.885007, 9.621158, 26.845338], [2.232256, 4.691332, 1.203296], [4.363478, 12.169112, 26.8451], [3.703719, 7.218078, 1.191158], [4.36762, 7.087381, 26.83683], [3.704821, 2.137725, 1.166369], [5.828583, 9.632085, 26.815225], [5.16723, 4.693956, 1.173653], [7.297505, 12.177985, 26.845665], [6.647296, 7.221738, 1.174885], [2.234756, 8.05837, 3.534533], [8.063559, 9.809533, 5.874702], [2.226468, 2.996148, 3.527215], [0.832072, 2.091021, 5.795319], [3.712454, 5.548563, 3.568817], [2.224994, 4.686781, 5.775307], [5.153311, 8.049683, 3.525759], [3.664055, 7.292584, 5.886085], [5.186664, 3.023794, 3.485967], [5.228835, 9.791853, 5.722053], [6.660592, 5.529939, 3.501945], [5.192098, 4.760208, 5.816946], [8.070221, 8.101996, 3.578446], [6.569779, 7.180638, 5.794788], [1.204338, 5.871935, 19.782653], [6.889908, 8.19251, 17.507177], [3.987399, 4.88542, 19.769079], [2.27558, 4.610031, 17.458467], [0.857753, 8.817375, 19.753388], [6.458175, 11.182575, 17.5095], [3.435719, 7.78149, 19.786811], [1.804223, 7.476794, 17.457545], [6.165742, 6.600397, 19.779891], [4.542867, 6.461198, 17.469342], [3.06312, 10.749623, 19.755164], [-0.066583, 2.796737, 17.490224], [5.805385, 9.561194, 19.680761], [4.07656, 9.318873, 17.510589], [1.192269, 5.924904, 15.100868], [6.811665, 8.28948, 12.842587], [3.918557, 4.849047, 15.115907], [2.247128, 4.593388, 12.729452], [8.130517, 11.368317, 15.118157], [6.392607, 11.131319, 12.888387], [3.477746, 7.729215, 15.126991], [1.817522, 7.533518, 12.760069], [6.202261, 6.674221, 15.131497], [4.556667, 6.335071, 12.761328], [1.629826, 3.051284, 15.141262], [-0.038723, 2.790845, 12.888093], [5.81129, 9.56234, 15.198721], [4.153599, 9.287218, 12.905244], [1.043396, 6.06689, 10.50985], [6.816565, 8.304449, 8.252587], [3.587045, 5.204737, 10.526085], [2.288885, 4.514024, 8.431812], [7.797952, 11.649451, 10.479154], [5.054413, 3.381662, 8.09028], [3.537845, 7.843255, 10.547272], [1.904181, 7.529332, 8.36707], [6.2797, 6.798598, 10.543854], [4.635247, 6.238401, 8.391913], [1.472412, 2.939464, 10.522216], [7.202844, 5.344385, 8.185774], [5.633131, 9.836018, 10.472269], [4.079751, 9.223578, 8.134722]]}}], "run_times": ["r²SCAN lattice constants in the DFT code (2 atoms): 86 s on 16 vCPUs (Intel Xeon).", "r²SCAN equation of state in the DFT code (2 atoms): 23 s on 16 vCPUs (Intel Xeon).", "vibrations with the learned potential PET-MAD (96 atoms): 45 s on 16 vCPUs (AMD EPYC).", "search for sites, and vibrations, with the learned potential PET-MAD, 4 runs (84 to 112 atoms): 145 to 337 s each on 16 vCPUs (AMD EPYC, Intel Xeon).", "r²SCAN relaxation, 15 runs (84 to 113 atoms): 31 to 1,134 s each on 16 vCPUs (AMD EPYC, Intel Xeon).", "search for the boundary's structure with the learned potential PET-MAD, 3 runs (84 to 112 atoms): 113 to 236 s each on 16 vCPUs (AMD EPYC, Intel Xeon)."]}